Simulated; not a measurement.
{"material": "Sn in Ir at 800 K", "family": "solutes at the grain boundaries of liners, plugs and other chip metals", "design": {"metal": "Ir", "solute": "Sn", "kelvin": 800}, "subject": "A solute's segregation to high-angle grain boundaries of a metal", "method": "The DFT code: r²SCAN with PAW at 420 eV and Gaussian smearing of 0.2 eV, extrapolated to none, with spin where the host is Co, and a starting spin on solutes that may keep one. One solute lies in a crystal of 96 to 128 atoms, or at one of three high-angle boundaries in a periodic bicrystal of 80 to 112. The learned potential PET-OMat (or PET-MAD, for Ti, and for O and F in Co, Mo and W) picks up to four sites at each, and DFT relaxes them. The boundaries' widths, the harmonic vibrations and the thermal expansion come from such a potential. White and Coghlan's isotherm combines the sites. Each energy is corrected, from DFT's stress, for the strain that the cell would release if the grain could swell or the boundary widen. The boundary's stiffness is the potential's.", "check_against_measurements": {"summary": "No usable free energy of one solute was found measured in any of these metals, so the checks are on others. On fourteen pairs in Cu, Ni, Al, Pt and Nb, the change between two solutes was 0.28 eV off, against 0.46 for predicting no change, and on ten in Fe it was 0.55 against 0.35, mostly since P and S were 1.1 and 0.7 eV too strong, with nearly every large change in the right direction. The measured values were about 0.6 of ours, so the error grows with the strength. Four pairs in hcp metals were checked, which is too few for a verdict. Ca and Y in Mg (−0.37 and −0.25 eV) were near the −0.32 and −0.27 that we derived from single boundaries' profiles (Mouhib 2024, whose own value from the peak is about −0.16, and Robson 2016). Co and Cr in Zr were too strong by 1.2 and 0.5 eV, against tracer diffusion's −0.07 and 0 (Corvalán Moya 2007), and the cause is unchecked. In an as-grown Ru film, which needn't be at equilibrium, one impurity that segregates in our calculation wasn't enriched at the boundaries (Wang and co-workers). Nothing checks the deepest site or the added volume, and the clean boundaries' energies, which the reports print, failed a check against hot metals, by threefold in W and Mo.", "properties": {"free energy of segregation to the boundaries": {"bar": "unchecked", "least_change_taken_as_resolved": "0.7 eV"}}, "failed": {"a clean boundary's energy": "an error in a change of 0.60 in the logarithm, against a bar of 0.30 and 0.50 for predicting no change"}}, "limits": "Three ordered boundaries stand for a polycrystal's. The sites fill independently, so solutes neither attract nor repel one another, beyond their own images 5 to 10 Å away. Whether the solute would dissolve or precipitate isn't tested. A site is set aside if the boundary rebuilds around it and stays so without the solute. In the small cell one grain can slide about 1 Å towards a solute. Such sites are kept, and their number is rough. A solute with no preference comes out near −0.05 eV, since the sites that are counted can make several monolayers. The boundaries in Ti, hcp Co and Au include twins or other boundaries of low energy, since some that are more general rebuild in the potential. r²SCAN in the DFT code gives hcp Co a fault of −75 mJ/m², against a measured 27 (Korner 1983), and magnetises Pd, which is held nonmagnetic here. The causes are unchecked. A solute with spin starts from one state in each cell, and no lower one is sought. In test cells of non-magnetic metals, of which only Cu's had a grain boundary, other starts lowered none by more than 0.13 eV, except Co in Au (0.7 eV). At the twist boundaries of Ti and hcp Co, the k-mesh lacks some of the cell's symmetry along its long axis, which the DFT code may warn of. The effect wasn't measured.", "values": [{"property": "volume that one dissolved atom adds", "value": 4.84, "unit": "Å³"}, {"property": "free energy of segregation to the boundaries", "value": -0.767, "unit": "eV"}, {"property": "segregation energy at the deepest site that was calculated", "value": -1.068, "unit": "eV"}], "free_energy_of_segregation_eV_by_kelvin": {"400": -0.786, "500": -0.778, "600": -0.773, "700": -0.77, "800": -0.767, "900": -0.765}, "report": "Ir is fcc here, with a = 3.844 Å and a bulk modulus of 377 GPa.\nIn the grain, Sn (in place of one Ir, 12 neighbours at 2.76 Å and the next at 3.84) changes the volume by +4.84 Å³, or +34% of one Ir atom's. The learned potential PET-OMat relaxed that cell, and r²SCAN relaxed it further.\nThe energy to move one Sn from the grain to each site, without vibrations, so that a negative one attracts it. The learned potential PET-OMat picked and first relaxed these sites, and r²SCAN in the DFT code relaxed them further wherever its forces asked for that. A site's number names a place in that clean boundary, and is the same for every solute in this metal. Its count can take in other sites that are nearly alike.\n  Σ5(210) tilt, clean 1.67 J/m² at 0 K:\n    -1.07 eV, counted as 6.1 sites/nm² (in place of one Ir, 0.0 Å from site 3, 12 neighbours at 2.83–2.97 Å and the next at 3.84)\n    -0.88 eV, counted as 12.1 sites/nm² (in place of one Ir, 0.2 Å from site 2, 10 neighbours at 2.47–3.03 Å and the next at 3.71)\n    -0.79 eV, counted as 6.1 sites/nm² (in place of one Ir, 0.3 Å from site 4, 11 neighbours at 2.70–3.02 Å and the next at 3.47)\n  Σ9(221) tilt, clean 1.33 J/m² at 0 K:\n    -0.62 eV, counted as 9.0 sites/nm² (in place of one Ir, 0.2 Å from site 2, with like sites only 2.72 Å apart, 11 neighbours at 2.56–3.16 Å and the next at 3.66)\n    -0.42 eV, counted as 9.0 sites/nm² (in place of one Ir, 0.2 Å from site 4, with like sites only 2.72 Å apart, 11 neighbours at 2.69–2.92 Å and the next at 3.68)\n    -0.39 eV, counted as 9.0 sites/nm² (in place of one Ir, 0.2 Å from site 3, with like sites only 2.72 Å apart, 12 neighbours at 2.69–3.24 Å and the next at 3.63)\n  Σ5(100) twist, clean 1.35 J/m² at 0 K:\n    -0.85 eV, counted as 5.4 sites/nm² (in place of one Ir, 0.0 Å from site 2, 12 neighbours at 2.80–2.90 Å and the next at 3.83)\n    -0.68 eV, counted as 21.7 sites/nm² (in place of one Ir, 0.1 Å from site 1, with like sites only 2.50 Å apart, 10 neighbours at 2.54–2.84 Å and the next at 3.40)\nTo the three boundaries together, at 800 K and a quarter of a monolayer, the free energy of segregation is -0.77 eV. It would be -0.85 without the vibrations and thermal expansion, which are the learned potential's, on the structures that it relaxed.", "cells": [{"cell": "clean grain", "k_mesh": [6, 6, 6], "energy_eV": -1290461.7079003535, "stress_GPa": [[-0.1337, -0.0, -0.0], [-0.0, -0.1337, 0.0], [-0.0, 0.0, -0.1337]], "total_site_moment_bohr_magnetons": 0.0, "start_made_by": "the ideal lattice", "start_angstrom": {"symbols": ["Ir", "Ir", "Ir", "Ir", "Ir", "Ir", "Ir", "Ir", "Ir", "Ir", "Ir", "Ir", "Ir", "Ir", "Ir", "Ir", "Ir", "Ir", "Ir", "Ir", "Ir", "Ir", "Ir", "Ir", "Ir", "Ir", "Ir", "Ir", "Ir", "Ir", "Ir", "Ir", "Ir", "Ir", "Ir", "Ir", "Ir", "Ir", "Ir", "Ir", "Ir", "Ir", "Ir", "Ir", "Ir", "Ir", "Ir", "Ir", "Ir", "Ir", "Ir", "Ir", "Ir", "Ir", "Ir", "Ir", "Ir", "Ir", "Ir", "Ir", "Ir", "Ir", "Ir", "Ir", "Ir", "Ir", "Ir", "Ir", "Ir", "Ir", "Ir", "Ir", "Ir", "Ir", "Ir", "Ir", "Ir", "Ir", "Ir", "Ir", "Ir", "Ir", "Ir", "Ir", "Ir", "Ir", "Ir", "Ir", "Ir", "Ir", "Ir", "Ir", "Ir", "Ir", "Ir", "Ir", "Ir", "Ir", "Ir", "Ir", "Ir", "Ir", "Ir", "Ir", "Ir", "Ir", "Ir", "Ir"], "cell": [[11.5329, 0.0, 0.0], [0.0, 11.5329, 0.0], [0.0, 0.0, 11.5329]], "positions": [[0.0, 0.0, 0.0], [0.0, 1.92215, 1.92215], [1.92215, 0.0, 1.92215], [1.92215, 1.92215, 0.0], [0.0, 0.0, 3.8443], [0.0, 1.92215, 5.76645], [1.92215, 0.0, 5.76645], [1.92215, 1.92215, 3.8443], [0.0, 0.0, 7.6886], [0.0, 1.92215, 9.61075], [1.92215, 0.0, 9.61075], [1.92215, 1.92215, 7.6886], [0.0, 3.8443, 0.0], [0.0, 5.76645, 1.92215], [1.92215, 3.8443, 1.92215], [1.92215, 5.76645, 0.0], [0.0, 3.8443, 3.8443], [0.0, 5.76645, 5.76645], [1.92215, 3.8443, 5.76645], [1.92215, 5.76645, 3.8443], [0.0, 3.8443, 7.6886], [0.0, 5.76645, 9.61075], [1.92215, 3.8443, 9.61075], [1.92215, 5.76645, 7.6886], [0.0, 7.6886, 0.0], [0.0, 9.61075, 1.92215], [1.92215, 7.6886, 1.92215], [1.92215, 9.61075, 0.0], [0.0, 7.6886, 3.8443], [0.0, 9.61075, 5.76645], [1.92215, 7.6886, 5.76645], [1.92215, 9.61075, 3.8443], [0.0, 7.6886, 7.6886], [0.0, 9.61075, 9.61075], [1.92215, 7.6886, 9.61075], [1.92215, 9.61075, 7.6886], [3.8443, 0.0, 0.0], [3.8443, 1.92215, 1.92215], [5.76645, 0.0, 1.92215], [5.76645, 1.92215, 0.0], [3.8443, 0.0, 3.8443], [3.8443, 1.92215, 5.76645], [5.76645, 0.0, 5.76645], [5.76645, 1.92215, 3.8443], [3.8443, 0.0, 7.6886], [3.8443, 1.92215, 9.61075], [5.76645, 0.0, 9.61075], [5.76645, 1.92215, 7.6886], [3.8443, 3.8443, 0.0], [3.8443, 5.76645, 1.92215], [5.76645, 3.8443, 1.92215], [5.76645, 5.76645, 0.0], [3.8443, 3.8443, 3.8443], [3.8443, 5.76645, 5.76645], [5.76645, 3.8443, 5.76645], [5.76645, 5.76645, 3.8443], [3.8443, 3.8443, 7.6886], [3.8443, 5.76645, 9.61075], [5.76645, 3.8443, 9.61075], [5.76645, 5.76645, 7.6886], [3.8443, 7.6886, 0.0], [3.8443, 9.61075, 1.92215], [5.76645, 7.6886, 1.92215], [5.76645, 9.61075, 0.0], [3.8443, 7.6886, 3.8443], [3.8443, 9.61075, 5.76645], [5.76645, 7.6886, 5.76645], [5.76645, 9.61075, 3.8443], [3.8443, 7.6886, 7.6886], [3.8443, 9.61075, 9.61075], [5.76645, 7.6886, 9.61075], [5.76645, 9.61075, 7.6886], [7.6886, 0.0, 0.0], [7.6886, 1.92215, 1.92215], [9.61075, 0.0, 1.92215], [9.61075, 1.92215, 0.0], [7.6886, 0.0, 3.8443], [7.6886, 1.92215, 5.76645], [9.61075, 0.0, 5.76645], [9.61075, 1.92215, 3.8443], [7.6886, 0.0, 7.6886], [7.6886, 1.92215, 9.61075], [9.61075, 0.0, 9.61075], [9.61075, 1.92215, 7.6886], [7.6886, 3.8443, 0.0], [7.6886, 5.76645, 1.92215], [9.61075, 3.8443, 1.92215], [9.61075, 5.76645, 0.0], [7.6886, 3.8443, 3.8443], [7.6886, 5.76645, 5.76645], [9.61075, 3.8443, 5.76645], [9.61075, 5.76645, 3.8443], [7.6886, 3.8443, 7.6886], [7.6886, 5.76645, 9.61075], [9.61075, 3.8443, 9.61075], [9.61075, 5.76645, 7.6886], [7.6886, 7.6886, 0.0], [7.6886, 9.61075, 1.92215], [9.61075, 7.6886, 1.92215], [9.61075, 9.61075, 0.0], [7.6886, 7.6886, 3.8443], [7.6886, 9.61075, 5.76645], [9.61075, 7.6886, 5.76645], [9.61075, 9.61075, 3.8443], [7.6886, 7.6886, 7.6886], [7.6886, 9.61075, 9.61075], [9.61075, 7.6886, 9.61075], [9.61075, 9.61075, 7.6886]]}, "relaxed_by_dft_angstrom": {"symbols": ["Ir", "Ir", "Ir", "Ir", "Ir", "Ir", "Ir", "Ir", "Ir", "Ir", "Ir", "Ir", "Ir", "Ir", "Ir", "Ir", "Ir", "Ir", "Ir", "Ir", "Ir", "Ir", "Ir", "Ir", "Ir", "Ir", "Ir", "Ir", "Ir", "Ir", "Ir", "Ir", "Ir", "Ir", "Ir", "Ir", "Ir", "Ir", "Ir", "Ir", "Ir", "Ir", "Ir", "Ir", "Ir", "Ir", "Ir", "Ir", "Ir", "Ir", "Ir", "Ir", "Ir", "Ir", "Ir", "Ir", "Ir", "Ir", "Ir", "Ir", "Ir", "Ir", "Ir", "Ir", "Ir", "Ir", "Ir", "Ir", "Ir", "Ir", "Ir", "Ir", "Ir", "Ir", "Ir", "Ir", "Ir", "Ir", "Ir", "Ir", "Ir", "Ir", "Ir", "Ir", "Ir", "Ir", "Ir", "Ir", "Ir", "Ir", "Ir", "Ir", "Ir", "Ir", "Ir", "Ir", "Ir", "Ir", "Ir", "Ir", "Ir", "Ir", "Ir", "Ir", "Ir", "Ir", "Ir", "Ir"], "cell": [[11.5329, 0.0, 0.0], [0.0, 11.5329, 0.0], [0.0, 0.0, 11.5329]], "positions": [[-0.0, -0.0, -0.0], [-0.0, 1.92215, 1.92215], [1.92215, -0.0, 1.92215], [1.92215, 1.92215, -0.0], [-0.0, -0.0, 3.8443], [-0.0, 1.92215, 5.76645], [1.92215, -0.0, 5.76645], [1.92215, 1.92215, 3.8443], [-0.0, -0.0, 7.6886], [-0.0, 1.92215, 9.61075], [1.92215, -0.0, 9.61075], [1.92215, 1.92215, 7.6886], [-0.0, 3.8443, -0.0], [-0.0, 5.76645, 1.92215], [1.92215, 3.8443, 1.92215], [1.92215, 5.76645, -0.0], [-0.0, 3.8443, 3.8443], [-0.0, 5.76645, 5.76645], [1.92215, 3.8443, 5.76645], [1.92215, 5.76645, 3.8443], [-0.0, 3.8443, 7.6886], [-0.0, 5.76645, 9.61075], [1.92215, 3.8443, 9.61075], [1.92215, 5.76645, 7.6886], [-0.0, 7.6886, -0.0], [-0.0, 9.61075, 1.92215], [1.92215, 7.6886, 1.92215], [1.92215, 9.61075, -0.0], [-0.0, 7.6886, 3.8443], [-0.0, 9.61075, 5.76645], [1.92215, 7.6886, 5.76645], [1.92215, 9.61075, 3.8443], [-0.0, 7.6886, 7.6886], [-0.0, 9.61075, 9.61075], [1.92215, 7.6886, 9.61075], [1.92215, 9.61075, 7.6886], [3.8443, -0.0, -0.0], [3.8443, 1.92215, 1.92215], [5.76645, -0.0, 1.92215], [5.76645, 1.92215, -0.0], [3.8443, -0.0, 3.8443], [3.8443, 1.92215, 5.76645], [5.76645, -0.0, 5.76645], [5.76645, 1.92215, 3.8443], [3.8443, -0.0, 7.6886], [3.8443, 1.92215, 9.61075], [5.76645, -0.0, 9.61075], [5.76645, 1.92215, 7.6886], [3.8443, 3.8443, -0.0], [3.8443, 5.76645, 1.92215], [5.76645, 3.8443, 1.92215], [5.76645, 5.76645, -0.0], [3.8443, 3.8443, 3.8443], [3.8443, 5.76645, 5.76645], [5.76645, 3.8443, 5.76645], [5.76645, 5.76645, 3.8443], [3.8443, 3.8443, 7.6886], [3.8443, 5.76645, 9.61075], [5.76645, 3.8443, 9.61075], [5.76645, 5.76645, 7.6886], [3.8443, 7.6886, -0.0], [3.8443, 9.61075, 1.92215], [5.76645, 7.6886, 1.92215], [5.76645, 9.61075, -0.0], [3.8443, 7.6886, 3.8443], [3.8443, 9.61075, 5.76645], [5.76645, 7.6886, 5.76645], [5.76645, 9.61075, 3.8443], [3.8443, 7.6886, 7.6886], [3.8443, 9.61075, 9.61075], [5.76645, 7.6886, 9.61075], [5.76645, 9.61075, 7.6886], [7.6886, -0.0, -0.0], [7.6886, 1.92215, 1.92215], [9.61075, -0.0, 1.92215], [9.61075, 1.92215, -0.0], [7.6886, -0.0, 3.8443], [7.6886, 1.92215, 5.76645], [9.61075, -0.0, 5.76645], [9.61075, 1.92215, 3.8443], [7.6886, -0.0, 7.6886], [7.6886, 1.92215, 9.61075], [9.61075, -0.0, 9.61075], [9.61075, 1.92215, 7.6886], [7.6886, 3.8443, -0.0], [7.6886, 5.76645, 1.92215], [9.61075, 3.8443, 1.92215], [9.61075, 5.76645, -0.0], [7.6886, 3.8443, 3.8443], [7.6886, 5.76645, 5.76645], [9.61075, 3.8443, 5.76645], [9.61075, 5.76645, 3.8443], [7.6886, 3.8443, 7.6886], [7.6886, 5.76645, 9.61075], [9.61075, 3.8443, 9.61075], [9.61075, 5.76645, 7.6886], [7.6886, 7.6886, -0.0], [7.6886, 9.61075, 1.92215], [9.61075, 7.6886, 1.92215], [9.61075, 9.61075, -0.0], [7.6886, 7.6886, 3.8443], [7.6886, 9.61075, 5.76645], [9.61075, 7.6886, 5.76645], [9.61075, 9.61075, 3.8443], [7.6886, 7.6886, 7.6886], [7.6886, 9.61075, 9.61075], [9.61075, 7.6886, 9.61075], [9.61075, 9.61075, 7.6886]]}}, {"cell": "grain with one Sn", "site": "in place of one Ir, 12 neighbours at 2.76 Å and the next at 3.84", "energy_from_the_grain_eV": 0.0, "k_mesh": [6, 6, 6], "energy_eV": -1284551.0737334278, "stress_GPa": [[-1.3245, -0.0, -0.0], [-0.0, -1.3245, -0.0], [-0.0, -0.0, -1.3245]], "total_site_moment_bohr_magnetons": 0.0, "start_made_by": "relaxation in the learned potential PET-OMat", "start_angstrom": {"symbols": ["Sn", "Ir", "Ir", "Ir", "Ir", "Ir", "Ir", "Ir", "Ir", "Ir", "Ir", "Ir", "Ir", "Ir", "Ir", "Ir", "Ir", "Ir", "Ir", "Ir", "Ir", "Ir", "Ir", "Ir", "Ir", "Ir", "Ir", "Ir", "Ir", "Ir", "Ir", "Ir", "Ir", "Ir", "Ir", "Ir", "Ir", "Ir", "Ir", "Ir", "Ir", "Ir", "Ir", "Ir", "Ir", "Ir", "Ir", "Ir", "Ir", "Ir", "Ir", "Ir", "Ir", "Ir", "Ir", "Ir", "Ir", "Ir", "Ir", "Ir", "Ir", "Ir", "Ir", "Ir", "Ir", "Ir", "Ir", "Ir", "Ir", "Ir", "Ir", "Ir", "Ir", "Ir", "Ir", "Ir", "Ir", "Ir", "Ir", "Ir", "Ir", "Ir", "Ir", "Ir", "Ir", "Ir", "Ir", "Ir", "Ir", "Ir", "Ir", "Ir", "Ir", "Ir", "Ir", "Ir", "Ir", "Ir", "Ir", "Ir", "Ir", "Ir", "Ir", "Ir", "Ir", "Ir", "Ir", "Ir"], "cell": [[11.5329, 0.0, 0.0], [0.0, 11.5329, 0.0], [0.0, 0.0, 11.5329]], "positions": [[0.001142, 0.002503, 0.005775], [0.001142, 1.959437, 1.962709], [1.958075, 0.002503, 1.962709], [1.958075, 1.959437, 0.005775], [0.001142, 0.002503, 3.845709], [0.001142, 1.926056, 5.772225], [1.924695, 0.002503, 5.772225], [1.925408, 1.92677, 3.854443], [0.001142, 0.002503, 7.698742], [0.001142, 1.959437, 9.581741], [1.958075, 0.002503, 9.581741], [1.925408, 1.92677, 7.690008], [0.001142, 3.842437, 0.005775], [0.001142, 5.768953, 1.929328], [1.925408, 3.851171, 1.930042], [1.924695, 5.768953, 0.005775], [0.001142, 3.859875, 3.863147], [0.001142, 5.768953, 5.772225], [1.927594, 3.847299, 5.772225], [1.927594, 5.768953, 3.850571], [0.001142, 3.859875, 7.681303], [0.001142, 5.768953, 9.615122], [1.925408, 3.851171, 9.614408], [1.927594, 5.768953, 7.693879], [0.001142, 7.69547, 0.005775], [0.001142, 9.578469, 1.962709], [1.925408, 7.686736, 1.930042], [1.958075, 9.578469, 0.005775], [0.001142, 7.678031, 3.863147], [0.001142, 9.61185, 5.772225], [1.927594, 7.690607, 5.772225], [1.925408, 9.611136, 3.854443], [0.001142, 7.678031, 7.681303], [0.001142, 9.578469, 9.581741], [1.925408, 7.686736, 9.614408], [1.925408, 9.611136, 7.690008], [3.841075, 0.002503, 0.005775], [3.849809, 1.92677, 1.930042], [5.767592, 0.002503, 1.929328], [5.767592, 1.926056, 0.005775], [3.858514, 0.002503, 3.863147], [3.845938, 1.928955, 5.772225], [5.767592, 0.002503, 5.772225], [5.767592, 1.928955, 3.850571], [3.858514, 0.002503, 7.681303], [3.849809, 1.92677, 9.614408], [5.767592, 0.002503, 9.615122], [5.767592, 1.928955, 7.693879], [3.858514, 3.859875, 0.005775], [3.845938, 5.768953, 1.932227], [5.767592, 3.847299, 1.932227], [5.767592, 5.768953, 0.005775], [3.845747, 3.847109, 3.850381], [3.847031, 5.768953, 5.772225], [5.767592, 3.848393, 5.772225], [5.767592, 5.768953, 3.851665], [3.845747, 3.847109, 7.69407], [3.845938, 5.768953, 9.612223], [5.767592, 3.847299, 9.612223], [5.767592, 5.768953, 7.692785], [3.858514, 7.678031, 0.005775], [3.849809, 9.611136, 1.930042], [5.767592, 7.690607, 1.932227], [5.767592, 9.61185, 0.005775], [3.845747, 7.690798, 3.850381], [3.845938, 9.608951, 5.772225], [5.767592, 7.689514, 5.772225], [5.767592, 9.608951, 3.850571], [3.845747, 7.690798, 7.69407], [3.849809, 9.611136, 9.614408], [5.767592, 7.690607, 9.612223], [5.767592, 9.608951, 7.693879], [7.694108, 0.002503, 0.005775], [7.685374, 1.92677, 1.930042], [9.577108, 0.002503, 1.962709], [9.577108, 1.959437, 0.005775], [7.676669, 0.002503, 3.863147], [7.689245, 1.928955, 5.772225], [9.610489, 0.002503, 5.772225], [9.609775, 1.92677, 3.854443], [7.676669, 0.002503, 7.681303], [7.685374, 1.92677, 9.614408], [9.577108, 0.002503, 9.581741], [9.609775, 1.92677, 7.690008], [7.676669, 3.859875, 0.005775], [7.689245, 5.768953, 1.932227], [9.609775, 3.851171, 1.930042], [9.610489, 5.768953, 0.005775], [7.689436, 3.847109, 3.850381], [7.688152, 5.768953, 5.772225], [9.60759, 3.847299, 5.772225], [9.60759, 5.768953, 3.850571], [7.689436, 3.847109, 7.69407], [7.689245, 5.768953, 9.612223], [9.609775, 3.851171, 9.614408], [9.60759, 5.768953, 7.693879], [7.676669, 7.678031, 0.005775], [7.685374, 9.611136, 1.930042], [9.609775, 7.686736, 1.930042], [9.577108, 9.578469, 0.005775], [7.689436, 7.690798, 3.850381], [7.689245, 9.608951, 5.772225], [9.60759, 7.690607, 5.772225], [9.609775, 9.611136, 3.854443], [7.689436, 7.690798, 7.69407], [7.685374, 9.611136, 9.614408], [9.609775, 7.686736, 9.614408], [9.609775, 9.611136, 7.690008]]}, "relaxed_by_dft_angstrom": {"symbols": ["Sn", "Ir", "Ir", "Ir", "Ir", "Ir", "Ir", "Ir", "Ir", "Ir", "Ir", "Ir", "Ir", "Ir", "Ir", "Ir", "Ir", "Ir", "Ir", "Ir", "Ir", "Ir", "Ir", "Ir", "Ir", "Ir", "Ir", "Ir", "Ir", "Ir", "Ir", "Ir", "Ir", "Ir", "Ir", "Ir", "Ir", "Ir", "Ir", "Ir", "Ir", "Ir", "Ir", "Ir", "Ir", "Ir", "Ir", "Ir", "Ir", "Ir", "Ir", "Ir", "Ir", "Ir", "Ir", "Ir", "Ir", "Ir", "Ir", "Ir", "Ir", "Ir", "Ir", "Ir", "Ir", "Ir", "Ir", "Ir", "Ir", "Ir", "Ir", "Ir", "Ir", "Ir", "Ir", "Ir", "Ir", "Ir", "Ir", "Ir", "Ir", "Ir", "Ir", "Ir", "Ir", "Ir", "Ir", "Ir", "Ir", "Ir", "Ir", "Ir", "Ir", "Ir", "Ir", "Ir", "Ir", "Ir", "Ir", "Ir", "Ir", "Ir", "Ir", "Ir", "Ir", "Ir", "Ir", "Ir"], "cell": [[11.5329, 0.0, 0.0], [0.0, 11.5329, 0.0], [0.0, 0.0, 11.5329]], "positions": [[0.001142, 0.002503, 0.005775], [0.001142, 1.954447, 1.957719], [1.953086, 0.002503, 1.957719], [1.953086, 1.954447, 0.005775], [0.001142, 0.002503, 3.844252], [0.001142, 1.92401, 5.772225], [1.922649, 0.002503, 5.772225], [1.926043, 1.927405, 3.853181], [0.001142, 0.002503, 7.700198], [0.001142, 1.954447, 9.586731], [1.953086, 0.002503, 9.586731], [1.926043, 1.927405, 7.691269], [0.001142, 3.84098, 0.005775], [0.001142, 5.768953, 1.927282], [1.926043, 3.849909, 1.930677], [1.922649, 5.768953, 0.005775], [0.001142, 3.862145, 3.865417], [0.001142, 5.768953, 5.772225], [1.927619, 3.846837, 5.772225], [1.927619, 5.768953, 3.850109], [0.001142, 3.862145, 7.679033], [0.001142, 5.768953, 9.617168], [1.926043, 3.849909, 9.613773], [1.927619, 5.768953, 7.694341], [0.001142, 7.696926, 0.005775], [0.001142, 9.583459, 1.957719], [1.926043, 7.687997, 1.930677], [1.953086, 9.583459, 0.005775], [0.001142, 7.675761, 3.865417], [0.001142, 9.613896, 5.772225], [1.927619, 7.691069, 5.772225], [1.926043, 9.610501, 3.853181], [0.001142, 7.675761, 7.679033], [0.001142, 9.583459, 9.586731], [1.926043, 7.687997, 9.613773], [1.926043, 9.610501, 7.691269], [3.839618, 0.002503, 0.005775], [3.848548, 1.927405, 1.930677], [5.767592, 0.002503, 1.927282], [5.767592, 1.92401, 0.005775], [3.860784, 0.002503, 3.865417], [3.845475, 1.92898, 5.772225], [5.767592, 0.002503, 5.772225], [5.767592, 1.92898, 3.850109], [3.860784, 0.002503, 7.679033], [3.848548, 1.927405, 9.613773], [5.767592, 0.002503, 9.617168], [5.767592, 1.92898, 7.694341], [3.860784, 3.862145, 0.005775], [3.845475, 5.768953, 1.932252], [5.767592, 3.846837, 1.932252], [5.767592, 5.768953, 0.005775], [3.845861, 3.847222, 3.850494], [3.847229, 5.768953, 5.772225], [5.767592, 3.84859, 5.772225], [5.767592, 5.768953, 3.851862], [3.845861, 3.847222, 7.693956], [3.845475, 5.768953, 9.612198], [5.767592, 3.846837, 9.612198], [5.767592, 5.768953, 7.692588], [3.860784, 7.675761, 0.005775], [3.848548, 9.610501, 1.930677], [5.767592, 7.691069, 1.932252], [5.767592, 9.613896, 0.005775], [3.845861, 7.690684, 3.850494], [3.845475, 9.608926, 5.772225], [5.767592, 7.689316, 5.772225], [5.767592, 9.608926, 3.850109], [3.845861, 7.690684, 7.693956], [3.848548, 9.610501, 9.613773], [5.767592, 7.691069, 9.612198], [5.767592, 9.608926, 7.694341], [7.695565, 0.002503, 0.005775], [7.686636, 1.927405, 1.930677], [9.582097, 0.002503, 1.957719], [9.582097, 1.954447, 0.005775], [7.6744, 0.002503, 3.865417], [7.689708, 1.92898, 5.772225], [9.612535, 0.002503, 5.772225], [9.60914, 1.927405, 3.853181], [7.6744, 0.002503, 7.679033], [7.686636, 1.927405, 9.613773], [9.582097, 0.002503, 9.586731], [9.60914, 1.927405, 7.691269], [7.6744, 3.862145, 0.005775], [7.689708, 5.768953, 1.932252], [9.60914, 3.849909, 1.930677], [9.612535, 5.768953, 0.005775], [7.689323, 3.847222, 3.850494], [7.687954, 5.768953, 5.772225], [9.607565, 3.846837, 5.772225], [9.607565, 5.768953, 3.850109], [7.689323, 3.847222, 7.693956], [7.689708, 5.768953, 9.612198], [9.60914, 3.849909, 9.613773], [9.607565, 5.768953, 7.694341], [7.6744, 7.675761, 0.005775], [7.686636, 9.610501, 1.930677], [9.60914, 7.687997, 1.930677], [9.582097, 9.583459, 0.005775], [7.689323, 7.690684, 3.850494], [7.689708, 9.608926, 5.772225], [9.607565, 7.691069, 5.772225], [9.60914, 9.610501, 3.853181], [7.689323, 7.690684, 7.693956], [7.686636, 9.610501, 9.613773], [9.60914, 7.687997, 9.613773], [9.60914, 9.610501, 7.691269]]}}, {"cell": "clean Σ5(210) tilt boundary", "k_mesh": [4, 4, 2], "energy_eV": -1051473.5005912539, "stress_GPa": [[4.3526, 0.0093, -0.1325], [0.0093, 4.9771, -0.5506], [-0.1325, -0.5506, -0.8542]], "total_site_moment_bohr_magnetons": 0.0, "start_made_by": "relaxation in the learned potential PET-OMat", "start_angstrom": {"symbols": ["Ir", "Ir", "Ir", "Ir", "Ir", "Ir", "Ir", "Ir", "Ir", "Ir", "Ir", "Ir", "Ir", "Ir", "Ir", "Ir", "Ir", "Ir", "Ir", "Ir", "Ir", "Ir", "Ir", "Ir", "Ir", "Ir", "Ir", "Ir", "Ir", "Ir", "Ir", "Ir", "Ir", "Ir", "Ir", "Ir", "Ir", "Ir", "Ir", "Ir", "Ir", "Ir", "Ir", "Ir", "Ir", "Ir", "Ir", "Ir", "Ir", "Ir", "Ir", "Ir", "Ir", "Ir", "Ir", "Ir", "Ir", "Ir", "Ir", "Ir", "Ir", "Ir", "Ir", "Ir", "Ir", "Ir", "Ir", "Ir", "Ir", "Ir", "Ir", "Ir", "Ir", "Ir", "Ir", "Ir", "Ir", "Ir", "Ir", "Ir", "Ir", "Ir", "Ir", "Ir", "Ir", "Ir", "Ir", "Ir"], "cell": [[7.6886, 0.0, 0.0], [0.0, 8.596116, 0.0], [1.890114, -0.787977, 19.69206]], "positions": [[5.745089, 3.503248, 15.555771], [5.747424, 0.955729, 16.19717], [3.823644, 2.66085, 17.117439], [3.823365, 0.11737, 18.029207], [5.74536, 1.806899, 18.804414], [9.588914, -0.77176, 19.70333], [1.931605, 1.735617, 0.910186], [3.853599, 3.425146, 1.685393], [3.85332, 0.881667, 2.597161], [1.929541, 2.586787, 3.51743], [1.931875, 0.039269, 4.158829], [3.830864, 1.742707, 14.346239], [5.760221, 3.463011, 13.145209], [1.914911, 0.926556, 12.472252], [3.837182, 2.613787, 11.614304], [3.838353, 0.076797, 10.681749], [1.916332, 1.771258, 9.8573], [3.838612, 3.46572, 9.032851], [3.839782, 0.92873, 8.100296], [5.762053, 2.61596, 7.242348], [1.916743, 0.079505, 6.569391], [3.8461, 1.79981, 5.368361], [7.667239, 7.801306, 15.555771], [7.669574, 5.253787, 16.19717], [5.745794, 6.958908, 17.117439], [5.745515, 4.415428, 18.029207], [7.66751, 6.104957, 18.804414], [3.822464, 3.526299, 19.70333], [3.853755, 6.033675, 0.910186], [5.775749, 7.723204, 1.685393], [5.77547, 5.179725, 2.597161], [3.851691, 6.884845, 3.51743], [3.854025, 4.337327, 4.158829], [5.753014, 6.040765, 14.346239], [7.682371, 7.761069, 13.145209], [3.837061, 5.224614, 12.472252], [5.759332, 6.911845, 11.614304], [5.760503, 4.374855, 10.681749], [3.838482, 6.069316, 9.8573], [5.760762, 7.763778, 9.032851], [5.761932, 5.226788, 8.100296], [7.684203, 6.914018, 7.242348], [3.838893, 4.377563, 6.569391], [5.76825, 6.097868, 5.368361], [1.900789, 3.503248, 15.555771], [1.903124, 0.955729, 16.19717], [7.667944, 2.66085, 17.117439], [7.667665, 0.11737, 18.029207], [1.90106, 1.806899, 18.804414], [5.744614, -0.77176, 19.70333], [5.775905, 1.735617, 0.910186], [7.697899, 3.425146, 1.685393], [7.69762, 0.881667, 2.597161], [5.773841, 2.586787, 3.51743], [5.776175, 0.039269, 4.158829], [7.675164, 1.742707, 14.346239], [1.915921, 3.463011, 13.145209], [5.759211, 0.926556, 12.472252], [7.681482, 2.613787, 11.614304], [7.682653, 0.076797, 10.681749], [5.760632, 1.771258, 9.8573], [7.682912, 3.46572, 9.032851], [7.684082, 0.92873, 8.100296], [1.917753, 2.61596, 7.242348], [5.761043, 0.079505, 6.569391], [7.6904, 1.79981, 5.368361], [3.822939, 7.801306, 15.555771], [3.825274, 5.253787, 16.19717], [1.901494, 6.958908, 17.117439], [1.901215, 4.415428, 18.029207], [3.82321, 6.104957, 18.804414], [7.666764, 3.526299, 19.70333], [7.698055, 6.033675, 0.910186], [1.931449, 7.723204, 1.685393], [1.93117, 5.179725, 2.597161], [7.695991, 6.884845, 3.51743], [7.698325, 4.337327, 4.158829], [1.908714, 6.040765, 14.346239], [3.838071, 7.761069, 13.145209], [7.681361, 5.224614, 12.472252], [1.915032, 6.911845, 11.614304], [1.916203, 4.374855, 10.681749], [7.682782, 6.069316, 9.8573], [1.916462, 7.763778, 9.032851], [1.917632, 5.226788, 8.100296], [3.839903, 6.914018, 7.242348], [7.683193, 4.377563, 6.569391], [1.92395, 6.097868, 5.368361]]}, "relaxed_by_dft_angstrom": {"symbols": ["Ir", "Ir", "Ir", "Ir", "Ir", "Ir", "Ir", "Ir", "Ir", "Ir", "Ir", "Ir", "Ir", "Ir", "Ir", "Ir", "Ir", "Ir", "Ir", "Ir", "Ir", "Ir", "Ir", "Ir", "Ir", "Ir", "Ir", "Ir", "Ir", "Ir", "Ir", "Ir", "Ir", "Ir", "Ir", "Ir", "Ir", "Ir", "Ir", "Ir", "Ir", "Ir", "Ir", "Ir", "Ir", "Ir", "Ir", "Ir", "Ir", "Ir", "Ir", "Ir", "Ir", "Ir", "Ir", "Ir", "Ir", "Ir", "Ir", "Ir", "Ir", "Ir", "Ir", "Ir", "Ir", "Ir", "Ir", "Ir", "Ir", "Ir", "Ir", "Ir", "Ir", "Ir", "Ir", "Ir", "Ir", "Ir", "Ir", "Ir", "Ir", "Ir", "Ir", "Ir", "Ir", "Ir", "Ir", "Ir"], "cell": [[7.6886, 0.0, 0.0], [0.0, 8.596116, 0.0], [1.890114, -0.787977, 19.69206]], "positions": [[5.74507, 3.507151, 15.552543], [5.747005, 0.956034, 16.211395], [3.823816, 2.675228, 17.130633], [3.823173, 0.119091, 18.03017], [5.745044, 1.812595, 18.803664], [9.588914, -0.771759, 19.70333], [1.93192, 1.729922, 0.910936], [3.853791, 3.423425, 1.68443], [3.853148, 0.867288, 2.583967], [1.929959, 2.586482, 3.503205], [1.931894, 0.035366, 4.162057], [3.831095, 1.735178, 14.336162], [5.760134, 3.450643, 13.148311], [1.9144, 0.919624, 12.457436], [3.837119, 2.622709, 11.604818], [3.838188, 0.066675, 10.683471], [1.916332, 1.771258, 9.8573], [3.838776, 3.475842, 9.031129], [3.839846, 0.919807, 8.109782], [5.762564, 2.622892, 7.257164], [1.91683, 0.091873, 6.566289], [3.84587, 1.807338, 5.378438], [7.66722, 7.805209, 15.552543], [7.669155, 5.254092, 16.211395], [5.745966, 6.973286, 17.130633], [5.745323, 4.417149, 18.03017], [7.667194, 6.110653, 18.803664], [3.822464, 3.526299, 19.70333], [3.85407, 6.02798, 0.910936], [5.775941, 7.721483, 1.68443], [5.775298, 5.165346, 2.583967], [3.852109, 6.88454, 3.503205], [3.854044, 4.333424, 4.162057], [5.753245, 6.033236, 14.336162], [7.682284, 7.748701, 13.148311], [3.83655, 5.217682, 12.457436], [5.759269, 6.920767, 11.604818], [5.760338, 4.364733, 10.683471], [3.838482, 6.069316, 9.8573], [5.760926, 7.7739, 9.031129], [5.761996, 5.217865, 8.109782], [7.684714, 6.92095, 7.257164], [3.83898, 4.389931, 6.566289], [5.76802, 6.105396, 5.378438], [1.90077, 3.507151, 15.552543], [1.902705, 0.956034, 16.211395], [7.668116, 2.675228, 17.130633], [7.667473, 0.119091, 18.03017], [1.900744, 1.812595, 18.803664], [5.744614, -0.771759, 19.70333], [5.77622, 1.729922, 0.910936], [7.698091, 3.423425, 1.68443], [7.697448, 0.867288, 2.583967], [5.774259, 2.586482, 3.503205], [5.776194, 0.035366, 4.162057], [7.675395, 1.735178, 14.336162], [1.915834, 3.450643, 13.148311], [5.7587, 0.919624, 12.457436], [7.681419, 2.622709, 11.604818], [7.682488, 0.066675, 10.683471], [5.760632, 1.771258, 9.8573], [7.683076, 3.475842, 9.031129], [7.684146, 0.919807, 8.109782], [1.918264, 2.622892, 7.257164], [5.76113, 0.091873, 6.566289], [7.69017, 1.807338, 5.378438], [3.82292, 7.805209, 15.552543], [3.824855, 5.254092, 16.211395], [1.901666, 6.973286, 17.130633], [1.901023, 4.417149, 18.03017], [3.822894, 6.110653, 18.803664], [7.666764, 3.526299, 19.70333], [7.69837, 6.02798, 0.910936], [1.931641, 7.721483, 1.68443], [1.930998, 5.165346, 2.583967], [7.696409, 6.88454, 3.503205], [7.698344, 4.333424, 4.162057], [1.908945, 6.033236, 14.336162], [3.837984, 7.748701, 13.148311], [7.68085, 5.217682, 12.457436], [1.914969, 6.920767, 11.604818], [1.916038, 4.364733, 10.683471], [7.682782, 6.069316, 9.8573], [1.916626, 7.7739, 9.031129], [1.917696, 5.217865, 8.109782], [3.840414, 6.92095, 7.257164], [7.68328, 4.389931, 6.566289], [1.92372, 6.105396, 5.378438]]}}, {"cell": "Σ5(210) tilt boundary with one Sn", "site": "in place of one Ir, 0.0 Å from site 3, 12 neighbours at 2.83–2.97 Å and the next at 3.84", "energy_from_the_grain_eV": -1.068, "k_mesh": [4, 4, 2], "energy_eV": -1045563.9203551369, "stress_GPa": [[3.0759, 0.0056, -0.1233], [0.0056, 3.611, -0.3493], [-0.1233, -0.3493, -2.8739]], "total_site_moment_bohr_magnetons": 0.0, "start_made_by": "relaxation in the learned potential PET-OMat", "start_angstrom": {"symbols": ["Ir", "Ir", "Ir", "Ir", "Ir", "Ir", "Ir", "Ir", "Ir", "Ir", "Ir", "Ir", "Ir", "Ir", "Ir", "Ir", "Ir", "Ir", "Ir", "Ir", "Ir", "Ir", "Ir", "Ir", "Ir", "Ir", "Ir", "Ir", "Ir", "Ir", "Ir", "Ir", "Ir", "Ir", "Ir", "Ir", "Ir", "Ir", "Ir", "Ir", "Ir", "Ir", "Ir", "Ir", "Ir", "Ir", "Ir", "Ir", "Ir", "Ir", "Ir", "Ir", "Ir", "Ir", "Ir", "Ir", "Ir", "Ir", "Ir", "Ir", "Ir", "Ir", "Ir", "Ir", "Ir", "Ir", "Ir", "Ir", "Ir", "Ir", "Ir", "Ir", "Ir", "Ir", "Ir", "Ir", "Ir", "Ir", "Ir", "Ir", "Ir", "Ir", "Ir", "Ir", "Ir", "Ir", "Ir", "Sn"], "cell": [[7.6886, 0.0, 0.0], [0.0, 8.596116, 0.0], [1.890114, -0.787977, 19.69206]], "positions": [[5.746116, 3.514693, 15.554673], [5.750727, 0.962113, 16.210705], [3.826022, 2.681034, 17.130468], [3.825914, 0.126113, 18.0295], [5.749832, 1.818528, 18.794162], [9.590461, -0.762049, 19.699174], [1.934738, 1.739398, 0.904591], [3.856364, 3.435625, 1.669164], [3.863188, 0.887916, 2.581908], [1.932831, 2.633688, 3.486253], [1.934869, 0.094444, 4.152071], [3.83011, 1.73767, 14.344466], [5.756861, 3.439988, 13.159021], [1.911662, 0.906877, 12.472866], [3.835477, 2.608056, 11.62792], [3.836119, 0.057157, 10.699119], [1.913202, 1.761418, 9.8759], [3.836188, 3.467692, 9.060615], [3.842147, 0.919513, 8.124648], [5.759261, 2.605292, 7.300679], [1.913421, 0.118756, 6.583093], [3.843128, 1.812674, 5.381126], [7.670167, 7.811401, 15.554991], [7.671646, 5.260061, 16.211404], [5.746775, 6.980824, 17.128017], [5.749389, 4.426594, 18.020156], [7.669609, 6.118015, 18.792364], [3.824978, 3.524197, 19.674403], [3.853226, 6.03777, 0.889166], [5.77918, 7.746241, 1.655461], [5.778164, 5.181568, 2.564525], [3.87731, 6.913211, 3.438296], [3.888854, 4.337662, 4.157523], [5.751603, 6.036744, 14.345816], [7.682108, 7.740604, 13.157872], [3.834492, 5.20771, 12.487599], [5.756285, 6.906375, 11.633507], [5.757453, 4.356891, 10.70272], [3.832301, 6.056709, 9.892966], [5.757346, 7.777459, 9.072398], [5.758592, 5.214747, 8.140816], [7.661905, 6.931204, 7.334639], [3.867616, 4.366364, 6.578525], [5.766964, 6.098149, 5.378959], [1.904625, 3.516378, 15.554531], [1.903744, 0.962775, 16.210536], [7.670849, 2.682294, 17.126691], [7.670185, 0.128118, 18.021402], [1.901277, 1.818626, 18.794207], [5.748096, -0.762061, 19.699337], [5.779124, 1.744393, 0.888886], [7.701263, 3.435769, 1.668874], [7.693303, 0.888342, 2.582276], [5.777164, 2.586344, 3.474245], [5.778613, 0.047091, 4.166156], [7.674482, 1.736725, 14.341513], [1.912128, 3.433784, 13.158841], [5.755781, 0.908632, 12.484684], [7.677246, 2.607572, 11.627831], [7.678099, 0.057056, 10.698126], [5.757273, 1.763174, 9.892896], [7.6798, 3.467623, 9.060356], [7.675751, 0.919834, 8.123931], [1.914944, 2.64743, 7.289526], [5.757575, 0.078031, 6.573244], [7.691724, 1.811571, 5.380792], [3.824932, 7.815254, 15.556854], [3.827045, 5.261872, 16.212062], [1.905801, 6.980725, 17.128778], [1.902374, 4.427295, 18.021823], [3.82593, 6.120517, 18.802594], [7.669061, 3.537501, 19.696356], [7.704731, 6.037857, 0.889012], [1.934421, 7.73023, 1.693175], [1.934017, 5.140938, 2.543252], [7.67733, 6.914072, 3.438387], [7.668536, 4.337504, 4.158751], [1.908575, 6.036965, 14.345531], [3.831102, 7.740187, 13.158908], [7.677278, 5.207833, 12.487609], [1.912273, 6.911881, 11.619888], [1.912788, 4.346565, 10.722604], [7.682195, 6.057135, 9.8926], [1.913415, 7.762559, 9.038943], [1.913853, 5.174999, 8.163147], [3.856171, 6.932119, 7.334183], [7.647529, 4.366877, 6.579577], [1.923851, 6.128443, 5.378597]]}, "relaxed_by_dft_angstrom": {"symbols": ["Ir", "Ir", "Ir", "Ir", "Ir", "Ir", "Ir", "Ir", "Ir", "Ir", "Ir", "Ir", "Ir", "Ir", "Ir", "Ir", "Ir", "Ir", "Ir", "Ir", "Ir", "Ir", "Ir", "Ir", "Ir", "Ir", "Ir", "Ir", "Ir", "Ir", "Ir", "Ir", "Ir", "Ir", "Ir", "Ir", "Ir", "Ir", "Ir", "Ir", "Ir", "Ir", "Ir", "Ir", "Ir", "Ir", "Ir", "Ir", "Ir", "Ir", "Ir", "Ir", "Ir", "Ir", "Ir", "Ir", "Ir", "Ir", "Ir", "Ir", "Ir", "Ir", "Ir", "Ir", "Ir", "Ir", "Ir", "Ir", "Ir", "Ir", "Ir", "Ir", "Ir", "Ir", "Ir", "Ir", "Ir", "Ir", "Ir", "Ir", "Ir", "Ir", "Ir", "Ir", "Ir", "Ir", "Ir", "Sn"], "cell": [[7.6886, 0.0, 0.0], [0.0, 8.596116, 0.0], [1.890114, -0.787977, 19.69206]], "positions": [[5.744666, 3.514644, 15.556665], [5.751514, 0.963247, 16.211257], [3.823947, 2.682181, 17.133068], [3.824374, 0.129238, 18.028951], [5.748556, 1.821658, 18.798279], [9.590533, -0.759448, 19.702358], [1.933073, 1.744565, 0.898638], [3.850494, 3.440996, 1.675559], [3.861146, 0.892165, 2.579216], [1.931041, 2.634242, 3.481474], [1.933055, 0.102073, 4.156024], [3.831413, 1.73302, 14.339076], [5.758648, 3.436716, 13.160929], [1.912445, 0.908262, 12.472582], [3.836615, 2.60732, 11.62612], [3.835617, 0.053997, 10.696658], [1.914929, 1.759225, 9.881524], [3.83371, 3.464814, 9.055413], [3.842982, 0.916566, 8.125395], [5.760605, 2.606765, 7.299122], [1.915181, 0.108163, 6.575386], [3.841364, 1.806858, 5.375964], [7.669524, 7.809105, 15.55703], [7.668932, 5.260441, 16.211454], [5.744243, 6.984667, 17.132938], [5.747852, 4.427804, 18.020585], [7.668066, 6.117704, 18.796191], [3.824039, 3.531209, 19.677331], [3.850241, 6.041209, 0.889698], [5.777641, 7.749527, 1.657969], [5.776677, 5.185465, 2.558368], [3.888362, 6.916114, 3.437035], [3.893612, 4.335855, 4.163101], [5.753146, 6.03257, 14.338964], [7.683281, 7.740854, 13.157861], [3.835368, 5.205737, 12.486825], [5.757574, 6.903124, 11.628936], [5.758612, 4.352983, 10.702196], [3.832251, 6.053928, 9.891929], [5.758902, 7.771371, 9.070264], [5.760135, 5.21165, 8.151955], [7.651799, 6.927445, 7.3351], [3.877212, 4.355103, 6.575851], [5.768146, 6.100553, 5.378268], [1.903144, 3.51293, 15.556422], [1.900505, 0.963002, 16.211417], [7.669793, 2.685647, 17.130125], [7.668721, 0.131751, 18.022793], [1.89974, 1.822007, 18.799035], [5.745571, -0.759384, 19.702867], [5.777613, 1.74993, 0.88872], [7.704056, 3.441232, 1.676416], [7.6915, 0.891623, 2.579838], [5.775737, 2.593394, 3.476189], [5.776652, 0.058395, 4.167061], [7.675729, 1.730783, 14.340316], [1.914088, 3.436341, 13.158351], [5.757465, 0.906776, 12.482734], [7.67869, 2.607234, 11.626261], [7.681438, 0.054112, 10.695184], [5.758652, 1.761445, 9.889035], [7.684783, 3.464582, 9.056416], [7.678157, 0.916982, 8.125591], [1.916555, 2.638912, 7.289246], [5.759973, 0.079961, 6.570987], [7.695572, 1.80659, 5.375707], [3.824098, 7.81436, 15.557628], [3.826657, 5.262609, 16.211346], [1.905956, 6.983092, 17.132822], [1.901064, 4.429549, 18.023571], [3.824995, 6.12334, 18.806403], [7.667902, 3.541378, 19.699909], [7.705311, 6.041109, 0.889385], [1.93284, 7.730743, 1.702028], [1.933023, 5.151756, 2.567022], [7.663202, 6.916355, 3.436825], [7.660985, 4.335624, 4.164343], [1.908833, 6.031715, 14.346285], [3.833297, 7.739797, 13.159354], [7.678898, 5.205665, 12.48885], [1.913365, 6.910674, 11.618573], [1.914446, 4.346554, 10.718916], [7.685147, 6.053883, 9.892445], [1.914953, 7.754741, 9.032765], [1.914715, 5.178201, 8.137281], [3.869804, 6.928139, 7.335381], [7.641351, 4.354566, 6.576864], [1.924355, 6.136142, 5.367545]]}}, {"cell": "Σ5(210) tilt boundary with one Sn", "site": "in place of one Ir, 0.2 Å from site 2, 10 neighbours at 2.47–3.03 Å and the next at 3.71", "energy_from_the_grain_eV": -0.878, "k_mesh": [4, 4, 2], "energy_eV": -1045563.7522869048, "stress_GPa": [[2.932, 0.0158, -0.1191], [0.0158, 3.1115, 0.0677], [-0.1191, 0.0677, -2.0028]], "total_site_moment_bohr_magnetons": 0.0, "start_made_by": "relaxation in the learned potential PET-OMat", "start_angstrom": {"symbols": ["Ir", "Ir", "Ir", "Ir", "Ir", "Ir", "Ir", "Ir", "Ir", "Ir", "Ir", "Ir", "Ir", "Ir", "Ir", "Ir", "Ir", "Ir", "Ir", "Ir", "Ir", "Ir", "Ir", "Ir", "Ir", "Ir", "Ir", "Ir", "Ir", "Ir", "Ir", "Ir", "Ir", "Ir", "Ir", "Ir", "Ir", "Ir", "Ir", "Ir", "Ir", "Ir", "Ir", "Ir", "Ir", "Ir", "Ir", "Ir", "Ir", "Ir", "Ir", "Ir", "Ir", "Ir", "Ir", "Ir", "Ir", "Ir", "Ir", "Ir", "Ir", "Ir", "Ir", "Ir", "Ir", "Ir", "Ir", "Ir", "Ir", "Ir", "Ir", "Ir", "Ir", "Ir", "Ir", "Ir", "Ir", "Ir", "Sn", "Ir", "Ir", "Ir", "Ir", "Ir", "Ir", "Ir", "Ir", "Ir"], "cell": [[7.6886, 0.0, 0.0], [0.0, 8.596116, 0.0], [1.890114, -0.787977, 19.69206]], "positions": [[5.754041, 3.422215, 15.568174], [5.746195, 0.889376, 16.224933], [3.826659, 2.596311, 17.138637], [3.825945, 0.046849, 18.052496], [5.748562, 1.7404, 18.814813], [9.588599, -0.838699, 19.71697], [1.935616, 1.661192, 0.914687], [3.856805, 3.357038, 1.690493], [3.856086, 0.810774, 2.590983], [1.935946, 2.536744, 3.510583], [1.934616, -0.029936, 4.165097], [3.828503, 1.820773, 14.381363], [5.763103, 3.551263, 13.156666], [1.826325, 1.045278, 12.424939], [3.833826, 2.67052, 11.621171], [3.835266, 0.17139, 10.628673], [1.913085, 1.860906, 9.844787], [3.835539, 3.56536, 9.027749], [3.836405, 1.013409, 8.075606], [5.763976, 2.698978, 7.243731], [1.909606, 0.177641, 6.561499], [3.841983, 1.825006, 5.422525], [7.670397, 7.72262, 15.558991], [7.671583, 5.189243, 16.251399], [5.762188, 6.897858, 17.148847], [5.748086, 4.340169, 18.039737], [7.670629, 6.035589, 18.826169], [3.824965, 3.459641, 19.717446], [3.856137, 5.959754, 0.918719], [5.779515, 7.655555, 1.690558], [5.778832, 5.108949, 2.591681], [3.855171, 6.836414, 3.507688], [3.858627, 4.273385, 4.169018], [5.779995, 5.989252, 14.413922], [7.678412, 7.852598, 13.156205], [3.833694, 5.240855, 12.410968], [5.788293, 6.989209, 11.590219], [5.757468, 4.44728, 10.677169], [3.834832, 6.163524, 9.878143], [5.754146, 7.858777, 9.021141], [5.761541, 5.303849, 8.107025], [7.681862, 6.999502, 7.238919], [3.835408, 4.475265, 6.567818], [5.760833, 6.121467, 5.404868], [1.898346, 3.422046, 15.567598], [1.908168, 0.889518, 16.225296], [7.67079, 2.604298, 17.143654], [7.670374, 0.043249, 18.032749], [1.903355, 1.740071, 18.813951], [5.750207, -0.839164, 19.716801], [5.779197, 1.662852, 0.916907], [7.701491, 3.356541, 1.687601], [7.701274, 0.812757, 2.59164], [5.77454, 2.536679, 3.50899], [5.781824, -0.028911, 4.165802], [7.673049, 1.725698, 14.418316], [1.905388, 3.551921, 13.15662], [5.84048, 1.045796, 12.423667], [7.679087, 2.776229, 11.543734], [7.679056, 0.154493, 10.672668], [5.756957, 1.861132, 9.844234], [7.679787, 3.5621, 8.999358], [7.680895, 0.993849, 8.104544], [1.910816, 2.699018, 7.243724], [5.760554, 0.177322, 6.562029], [7.685852, 1.818473, 5.398761], [3.827045, 7.68938, 15.60845], [3.827257, 5.176582, 16.230097], [1.891565, 6.897942, 17.148179], [1.904264, 4.340377, 18.039257], [3.825947, 6.037532, 18.815835], [7.669559, 3.457369, 19.718307], [7.702917, 5.959372, 0.918879], [1.934473, 7.655802, 1.687227], [1.934233, 5.108499, 2.592745], [7.699575, 6.833587, 3.507345], [7.70206, 4.264819, 4.166007], [1.876605, 5.989903, 14.414503], [3.835521, 7.917402, 13.159739], [7.677532, 5.298423, 12.492028], [1.880323, 6.989408, 11.590678], [1.91263, 4.447243, 10.67721], [7.679863, 6.141884, 9.822186], [1.917027, 7.85916, 9.020906], [1.911622, 5.303662, 8.10695], [3.837306, 6.990882, 7.253869], [7.679495, 4.487228, 6.560207], [1.923272, 6.119934, 5.403262]]}, "relaxed_by_dft_angstrom": {"symbols": ["Ir", "Ir", "Ir", "Ir", "Ir", "Ir", "Ir", "Ir", "Ir", "Ir", "Ir", "Ir", "Ir", "Ir", "Ir", "Ir", "Ir", "Ir", "Ir", "Ir", "Ir", "Ir", "Ir", "Ir", "Ir", "Ir", "Ir", "Ir", "Ir", "Ir", "Ir", "Ir", "Ir", "Ir", "Ir", "Ir", "Ir", "Ir", "Ir", "Ir", "Ir", "Ir", "Ir", "Ir", "Ir", "Ir", "Ir", "Ir", "Ir", "Ir", "Ir", "Ir", "Ir", "Ir", "Ir", "Ir", "Ir", "Ir", "Ir", "Ir", "Ir", "Ir", "Ir", "Ir", "Ir", "Ir", "Ir", "Ir", "Ir", "Ir", "Ir", "Ir", "Ir", "Ir", "Ir", "Ir", "Ir", "Ir", "Sn", "Ir", "Ir", "Ir", "Ir", "Ir", "Ir", "Ir", "Ir", "Ir"], "cell": [[7.6886, 0.0, 0.0], [0.0, 8.596116, 0.0], [1.890114, -0.787977, 19.69206]], "positions": [[5.752169, 3.408148, 15.569113], [5.744018, 0.881864, 16.220019], [3.82524, 2.588995, 17.139991], [3.824745, 0.039091, 18.04918], [5.748249, 1.728238, 18.811821], [9.587745, -0.848614, 19.715336], [1.934147, 1.65049, 0.914082], [3.856031, 3.347039, 1.688117], [3.854789, 0.803545, 2.588253], [1.931686, 2.530321, 3.512513], [1.934019, -0.039048, 4.165011], [3.82809, 1.795015, 14.408554], [5.764577, 3.563876, 13.156581], [1.836281, 1.050279, 12.430658], [3.835464, 2.691628, 11.59971], [3.83686, 0.187996, 10.629521], [1.915535, 1.871791, 9.846617], [3.837308, 3.573242, 9.022252], [3.838241, 1.024436, 8.072747], [5.763849, 2.708945, 7.244065], [1.914697, 0.188705, 6.559865], [3.841709, 1.82994, 5.426456], [7.669335, 7.723293, 15.559729], [7.670799, 5.181826, 16.235899], [5.760734, 6.887107, 17.139332], [5.747611, 4.329047, 18.037209], [7.668915, 6.023049, 18.82083], [3.823744, 3.44938, 19.717805], [3.853793, 5.949418, 0.913062], [5.777174, 7.644492, 1.688305], [5.776646, 5.10242, 2.59037], [3.853916, 6.828308, 3.508639], [3.855966, 4.261265, 4.170326], [5.780947, 5.99306, 14.429724], [7.680481, 7.861675, 13.156172], [3.835567, 5.249079, 12.420937], [5.78267, 6.999951, 11.585688], [5.760412, 4.460255, 10.67439], [3.836481, 6.174306, 9.878307], [5.759869, 7.875801, 9.017006], [5.765203, 5.315748, 8.104161], [7.683216, 7.008476, 7.238626], [3.838654, 4.491059, 6.568713], [5.757858, 6.132113, 5.418138], [1.8978, 3.407858, 15.569178], [1.907319, 0.881679, 16.219934], [7.669304, 2.601356, 17.14209], [7.668677, 0.031881, 18.033269], [1.90089, 1.728285, 18.811284], [5.74867, -0.84948, 19.714671], [5.777584, 1.651469, 0.913691], [7.699468, 3.346227, 1.685], [7.699588, 0.805573, 2.589455], [5.775153, 2.531732, 3.509321], [5.779641, -0.037496, 4.165279], [7.672746, 1.727034, 14.42959], [1.908393, 3.564495, 13.156611], [5.834709, 1.050212, 12.429656], [7.68036, 2.770346, 11.561241], [7.681153, 0.164582, 10.676757], [5.757866, 1.87213, 9.846632], [7.681677, 3.571837, 9.002181], [7.682455, 1.005437, 8.10069], [1.913953, 2.708527, 7.243939], [5.759943, 0.189267, 6.559921], [7.687019, 1.82969, 5.414871], [3.824742, 7.676564, 15.613786], [3.825646, 5.167837, 16.231202], [1.889284, 6.887844, 17.140119], [1.902139, 4.329968, 18.037362], [3.824499, 6.026352, 18.81363], [7.668163, 3.448349, 19.720075], [7.701808, 5.949417, 0.914332], [1.933478, 7.645672, 1.684995], [1.932996, 5.101895, 2.591152], [7.696815, 6.828213, 3.512284], [7.700844, 4.259005, 4.166306], [1.875871, 5.99413, 14.430456], [3.83708, 7.923816, 13.15717], [7.679139, 5.309067, 12.485408], [1.88933, 7.000288, 11.586508], [1.912913, 4.460156, 10.674111], [7.681362, 6.153893, 9.8188], [1.914638, 7.875326, 9.016929], [1.911611, 5.315446, 8.103404], [3.838893, 7.00097, 7.247246], [7.681351, 4.492939, 6.557263], [1.928469, 6.129067, 5.414107]]}}, {"cell": "Σ5(210) tilt boundary with one Sn", "site": "in place of one Ir, 0.3 Å from site 4, 11 neighbours at 2.70–3.02 Å and the next at 3.47", "energy_from_the_grain_eV": -0.789, "k_mesh": [4, 4, 2], "energy_eV": -1045563.6591396875, "stress_GPa": [[3.0421, 0.0137, -0.1376], [0.0137, 3.6479, -0.3907], [-0.1376, -0.3907, -2.19]], "total_site_moment_bohr_magnetons": 0.0, "start_made_by": "relaxation in the learned potential PET-OMat", "start_angstrom": {"symbols": ["Ir", "Ir", "Ir", "Ir", "Ir", "Ir", "Ir", "Ir", "Ir", "Ir", "Ir", "Ir", "Ir", "Ir", "Ir", "Ir", "Ir", "Ir", "Ir", "Ir", "Ir", "Ir", "Ir", "Ir", "Ir", "Ir", "Ir", "Ir", "Ir", "Ir", "Ir", "Ir", "Ir", "Ir", "Ir", "Ir", "Ir", "Ir", "Ir", "Ir", "Ir", "Ir", "Ir", "Ir", "Ir", "Sn", "Ir", "Ir", "Ir", "Ir", "Ir", "Ir", "Ir", "Ir", "Ir", "Ir", "Ir", "Ir", "Ir", "Ir", "Ir", "Ir", "Ir", "Ir", "Ir", "Ir", "Ir", "Ir", "Ir", "Ir", "Ir", "Ir", "Ir", "Ir", "Ir", "Ir", "Ir", "Ir", "Ir", "Ir", "Ir", "Ir", "Ir", "Ir", "Ir", "Ir", "Ir", "Ir"], "cell": [[7.6886, 0.0, 0.0], [0.0, 8.596116, 0.0], [1.890114, -0.787977, 19.69206]], "positions": [[5.747819, 3.4823, 15.563879], [5.747468, 0.940893, 16.232404], [3.825586, 2.68315, 17.164632], [3.833456, 0.092394, 18.05771], [5.747461, 1.796153, 18.818817], [9.590676, -0.787828, 19.712024], [1.932911, 1.715246, 0.927434], [3.856091, 3.406224, 1.697795], [3.85529, 0.858269, 2.609846], [1.933646, 2.574086, 3.524337], [1.931971, 0.017807, 4.172431], [3.938538, 1.776161, 14.266036], [5.756556, 3.499525, 13.137375], [1.91248, 0.938059, 12.453871], [3.833027, 2.647413, 11.597984], [3.830149, 0.090535, 10.677178], [1.913919, 1.798184, 9.850767], [3.838793, 3.501571, 9.029033], [3.837707, 0.942929, 8.108835], [5.760684, 2.645063, 7.257161], [1.913133, 0.116354, 6.571864], [3.843688, 1.812481, 5.40014], [7.598512, 7.74606, 15.562338], [7.654391, 5.23779, 16.233553], [5.748325, 6.966539, 17.202528], [5.747733, 4.402784, 18.043215], [7.672545, 6.080392, 18.827278], [3.821851, 3.505335, 19.727412], [3.856411, 6.007205, 0.933442], [5.772203, 7.707515, 1.694656], [5.77497, 5.152694, 2.604277], [3.854134, 6.871848, 3.520243], [3.856352, 4.314097, 4.174857], [5.752568, 6.010715, 14.32145], [7.680387, 7.783359, 13.150586], [3.829526, 5.244305, 12.459954], [5.757045, 6.940128, 11.604624], [5.757414, 4.389761, 10.679528], [3.836049, 6.09375, 9.862369], [5.758342, 7.798443, 9.033058], [5.759991, 5.242356, 8.110123], [7.682734, 6.941102, 7.261682], [3.834187, 4.418149, 6.572726], [5.766615, 6.11113, 5.398302], [1.90323, 3.597128, 15.55394], [1.907813, 0.917509, 15.927968], [7.669783, 2.681805, 17.164028], [7.660475, 0.092056, 18.058368], [1.902876, 1.790723, 18.822756], [5.746431, -0.786157, 19.739261], [5.780097, 1.715497, 0.927502], [7.700192, 3.408987, 1.713387], [7.699768, 0.851511, 2.594709], [5.774969, 2.574217, 3.524413], [5.780942, 0.018375, 4.172577], [7.568526, 1.776199, 14.270081], [1.91285, 3.459017, 13.155669], [5.756469, 0.930734, 12.422055], [7.680801, 2.647317, 11.598456], [7.68535, 0.090744, 10.677445], [5.757793, 1.793572, 9.85124], [7.67792, 3.500774, 9.030683], [7.681218, 0.942962, 8.109756], [1.915331, 2.644406, 7.26171], [5.758384, 0.115214, 6.572125], [7.688561, 1.811659, 5.397709], [3.898559, 7.742799, 15.562058], [3.843501, 5.236643, 16.233672], [1.903526, 6.923351, 17.153227], [1.902642, 4.379139, 18.063735], [3.822224, 6.080314, 18.826776], [7.671288, 3.505389, 19.727381], [7.700769, 6.012015, 0.943138], [1.940035, 7.70748, 1.694482], [1.935831, 5.152381, 2.603855], [7.698635, 6.874546, 3.519607], [7.701048, 4.316543, 4.169859], [1.907682, 6.069616, 14.335825], [3.833781, 7.783419, 13.150286], [7.683075, 5.244437, 12.459721], [1.91266, 6.947231, 11.604894], [1.913642, 4.387624, 10.688284], [7.679957, 6.093587, 9.862404], [1.914121, 7.795398, 9.02863], [1.914655, 5.237624, 8.119593], [3.837523, 6.941715, 7.26168], [7.681672, 4.417212, 6.570504], [1.920933, 6.110782, 5.400579]]}, "relaxed_by_dft_angstrom": {"symbols": ["Ir", "Ir", "Ir", "Ir", "Ir", "Ir", "Ir", "Ir", "Ir", "Ir", "Ir", "Ir", "Ir", "Ir", "Ir", "Ir", "Ir", "Ir", "Ir", "Ir", "Ir", "Ir", "Ir", "Ir", "Ir", "Ir", "Ir", "Ir", "Ir", "Ir", "Ir", "Ir", "Ir", "Ir", "Ir", "Ir", "Ir", "Ir", "Ir", "Ir", "Ir", "Ir", "Ir", "Ir", "Ir", "Sn", "Ir", "Ir", "Ir", "Ir", "Ir", "Ir", "Ir", "Ir", "Ir", "Ir", "Ir", "Ir", "Ir", "Ir", "Ir", "Ir", "Ir", "Ir", "Ir", "Ir", "Ir", "Ir", "Ir", "Ir", "Ir", "Ir", "Ir", "Ir", "Ir", "Ir", "Ir", "Ir", "Ir", "Ir", "Ir", "Ir", "Ir", "Ir", "Ir", "Ir", "Ir", "Ir"], "cell": [[7.6886, 0.0, 0.0], [0.0, 8.596116, 0.0], [1.890114, -0.787977, 19.69206]], "positions": [[5.747754, 3.474237, 15.56589], [5.748317, 0.935552, 16.23375], [3.826071, 2.665114, 17.157212], [3.833556, 0.088052, 18.056662], [5.74603, 1.793116, 18.825632], [9.590167, -0.791925, 19.712065], [1.929914, 1.712264, 0.922043], [3.854963, 3.400534, 1.695527], [3.853709, 0.856926, 2.607187], [1.931884, 2.571948, 3.52302], [1.932235, 0.012521, 4.173515], [3.946047, 1.765153, 14.277395], [5.757874, 3.502763, 13.135382], [1.912991, 0.953065, 12.447673], [3.835497, 2.654209, 11.599692], [3.831779, 0.095454, 10.675547], [1.915646, 1.804555, 9.852124], [3.839099, 3.506739, 9.029234], [3.839469, 0.949866, 8.106436], [5.761028, 2.650272, 7.25813], [1.913302, 0.124375, 6.572537], [3.846401, 1.813481, 5.397747], [7.596388, 7.732751, 15.564459], [7.657603, 5.229796, 16.226295], [5.747286, 6.95521, 17.202293], [5.746634, 4.404115, 18.038408], [7.672216, 6.071884, 18.826447], [3.82314, 3.501464, 19.726337], [3.855385, 6.001576, 0.934508], [5.772072, 7.704603, 1.692921], [5.775029, 5.150262, 2.604419], [3.852901, 6.868241, 3.522857], [3.855438, 4.311219, 4.175927], [5.753023, 6.009221, 14.334714], [7.686281, 7.787773, 13.148984], [3.827684, 5.248184, 12.463595], [5.757747, 6.947525, 11.604849], [5.758864, 4.398184, 10.679545], [3.837942, 6.099467, 9.86343], [5.75914, 7.802919, 9.030656], [5.760905, 5.248504, 8.110379], [7.68494, 6.946614, 7.262708], [3.837108, 4.421363, 6.573319], [5.766963, 6.114947, 5.397838], [1.90175, 3.597135, 15.553269], [1.906678, 0.923465, 15.922487], [7.66804, 2.664669, 17.157497], [7.658649, 0.088005, 18.057321], [1.90181, 1.78005, 18.816639], [5.745164, -0.794005, 19.737515], [5.780315, 1.711549, 0.921753], [7.698785, 3.407481, 1.716112], [7.698879, 0.848944, 2.594302], [5.774083, 2.572426, 3.523336], [5.778416, 0.014757, 4.173183], [7.562032, 1.765437, 14.281051], [1.913727, 3.474116, 13.15886], [5.757209, 0.937956, 12.430274], [7.679958, 2.653991, 11.599027], [7.685903, 0.095817, 10.676296], [5.758275, 1.79839, 9.855171], [7.679826, 3.505227, 9.030851], [7.681554, 0.950622, 8.109904], [1.916997, 2.64902, 7.263208], [5.761712, 0.120267, 6.57322], [7.687766, 1.816259, 5.403042], [3.899485, 7.731395, 15.564083], [3.837593, 5.229106, 16.225573], [1.902889, 6.92432, 17.157292], [1.902228, 4.368824, 18.061032], [3.820641, 6.071863, 18.826424], [7.668086, 3.501271, 19.726569], [7.699404, 6.005891, 0.941602], [1.937759, 7.704675, 1.692953], [1.933202, 5.149947, 2.604439], [7.696758, 6.869957, 3.519131], [7.700122, 4.310615, 4.173235], [1.909159, 6.091284, 14.336752], [3.830325, 7.787423, 13.148304], [7.686962, 5.248602, 12.463695], [1.913506, 6.956906, 11.600586], [1.914785, 4.393705, 10.686277], [7.680013, 6.099174, 9.864378], [1.915283, 7.798264, 9.028849], [1.915599, 5.244875, 8.115279], [3.837257, 6.945016, 7.262169], [7.681517, 4.424063, 6.571973], [1.922346, 6.113073, 5.40158]]}}, {"cell": "clean Σ9(221) tilt boundary", "k_mesh": [4, 4, 2], "energy_eV": -1147066.0286513057, "stress_GPa": [[1.8334, -0.0, -0.0], [-0.0, 0.2645, -0.0], [-0.0, -0.0, -0.5815]], "total_site_moment_bohr_magnetons": 0.0, "start_made_by": "relaxation in the learned potential PET-OMat", "start_angstrom": {"symbols": ["Ir", "Ir", "Ir", "Ir", "Ir", "Ir", "Ir", "Ir", "Ir", "Ir", "Ir", "Ir", "Ir", "Ir", "Ir", "Ir", "Ir", "Ir", "Ir", "Ir", "Ir", "Ir", "Ir", "Ir", "Ir", "Ir", "Ir", "Ir", "Ir", "Ir", "Ir", "Ir", "Ir", "Ir", "Ir", "Ir", "Ir", "Ir", "Ir", "Ir", "Ir", "Ir", "Ir", "Ir", "Ir", "Ir", "Ir", "Ir", "Ir", "Ir", "Ir", "Ir", "Ir", "Ir", "Ir", "Ir", "Ir", "Ir", "Ir", "Ir", "Ir", "Ir", "Ir", "Ir", "Ir", "Ir", "Ir", "Ir", "Ir", "Ir", "Ir", "Ir", "Ir", "Ir", "Ir", "Ir", "Ir", "Ir", "Ir", "Ir", "Ir", "Ir", "Ir", "Ir", "Ir", "Ir", "Ir", "Ir", "Ir", "Ir", "Ir", "Ir", "Ir", "Ir", "Ir", "Ir"], "cell": [[8.154992, 0.0, -0.0], [-0.0, 8.154992, -0.0], [0.0, 0.0, 21.099792]], "positions": [[0.678684, 7.547526, 16.382604], [2.037849, 1.568102, 17.001145], [0.678684, 3.905621, 17.550378], [2.037849, 6.122814, 18.220064], [0.678684, 0.233562, 18.90288], [2.037849, 2.520916, 19.515899], [0.678684, 4.768518, 20.141892], [2.037849, 7.015633, 20.797578], [0.678684, 1.164961, 0.329285], [2.037849, 3.412075, 0.98497], [0.678684, 5.659678, 1.610963], [2.037849, 7.947032, 2.223982], [0.678684, 2.05778, 2.906798], [2.037849, 4.274973, 3.576485], [0.678684, 6.612492, 4.125717], [2.037849, 0.633068, 4.744258], [2.037849, 3.47003, 15.294155], [0.678684, 5.645598, 14.675613], [2.037849, 7.983117, 14.126381], [0.678684, 2.045318, 13.456694], [2.037849, 4.311058, 12.773879], [0.678684, 6.598411, 12.160859], [2.037849, 0.691023, 11.534866], [0.678684, 2.938137, 10.879181], [2.037849, 5.242457, 10.247682], [0.678684, 7.489571, 9.591996], [2.037849, 1.582182, 8.966003], [0.678684, 3.869536, 8.352984], [2.037849, 6.135276, 7.670168], [0.678684, 0.197477, 7.000481], [2.037849, 2.534996, 6.451249], [0.678684, 4.710563, 5.832708], [3.397014, 7.547526, 16.382604], [4.75618, 1.568102, 17.001145], [3.397014, 3.905621, 17.550378], [4.75618, 6.122814, 18.220064], [3.397014, 0.233562, 18.90288], [4.75618, 2.520916, 19.515899], [3.397014, 4.768518, 20.141892], [4.75618, 7.015633, 20.797578], [3.397014, 1.164961, 0.329285], [4.75618, 3.412075, 0.98497], [3.397014, 5.659678, 1.610963], [4.75618, 7.947032, 2.223982], [3.397014, 2.05778, 2.906798], [4.75618, 4.274973, 3.576485], [3.397014, 6.612492, 4.125717], [4.75618, 0.633068, 4.744258], [4.75618, 3.47003, 15.294155], [3.397014, 5.645598, 14.675613], [4.75618, 7.983117, 14.126381], [3.397014, 2.045318, 13.456694], [4.75618, 4.311058, 12.773879], [3.397014, 6.598411, 12.160859], [4.75618, 0.691023, 11.534866], [3.397014, 2.938137, 10.879181], [4.75618, 5.242457, 10.247682], [3.397014, 7.489571, 9.591996], [4.75618, 1.582182, 8.966003], [3.397014, 3.869536, 8.352984], [4.75618, 6.135276, 7.670168], [3.397014, 0.197477, 7.000481], [4.75618, 2.534996, 6.451249], [3.397014, 4.710563, 5.832708], [6.115345, 7.547526, 16.382604], [7.47451, 1.568102, 17.001145], [6.115345, 3.905621, 17.550378], [7.47451, 6.122814, 18.220064], [6.115345, 0.233562, 18.90288], [7.47451, 2.520916, 19.515899], [6.115345, 4.768518, 20.141892], [7.47451, 7.015633, 20.797578], [6.115345, 1.164961, 0.329285], [7.47451, 3.412075, 0.98497], [6.115345, 5.659678, 1.610963], [7.47451, 7.947032, 2.223982], [6.115345, 2.05778, 2.906798], [7.47451, 4.274973, 3.576485], [6.115345, 6.612492, 4.125717], [7.47451, 0.633068, 4.744258], [7.47451, 3.47003, 15.294155], [6.115345, 5.645598, 14.675613], [7.47451, 7.983117, 14.126381], [6.115345, 2.045318, 13.456694], [7.47451, 4.311058, 12.773879], [6.115345, 6.598411, 12.160859], [7.47451, 0.691023, 11.534866], [6.115345, 2.938137, 10.879181], [7.47451, 5.242457, 10.247682], [6.115345, 7.489571, 9.591996], [7.47451, 1.582182, 8.966003], [6.115345, 3.869536, 8.352984], [7.47451, 6.135276, 7.670168], [6.115345, 0.197477, 7.000481], [7.47451, 2.534996, 6.451249], [6.115345, 4.710563, 5.832708]]}, "relaxed_by_dft_angstrom": {"symbols": ["Ir", "Ir", "Ir", "Ir", "Ir", "Ir", "Ir", "Ir", "Ir", "Ir", "Ir", "Ir", "Ir", "Ir", "Ir", "Ir", "Ir", "Ir", "Ir", "Ir", "Ir", "Ir", "Ir", "Ir", "Ir", "Ir", "Ir", "Ir", "Ir", "Ir", "Ir", "Ir", "Ir", "Ir", "Ir", "Ir", "Ir", "Ir", "Ir", "Ir", "Ir", "Ir", "Ir", "Ir", "Ir", "Ir", "Ir", "Ir", "Ir", "Ir", "Ir", "Ir", "Ir", "Ir", "Ir", "Ir", "Ir", "Ir", "Ir", "Ir", "Ir", "Ir", "Ir", "Ir", "Ir", "Ir", "Ir", "Ir", "Ir", "Ir", "Ir", "Ir", "Ir", "Ir", "Ir", "Ir", "Ir", "Ir", "Ir", "Ir", "Ir", "Ir", "Ir", "Ir", "Ir", "Ir", "Ir", "Ir", "Ir", "Ir", "Ir", "Ir", "Ir", "Ir", "Ir", "Ir"], "cell": [[8.154992, 0.0, 0.0], [0.0, 8.154992, 0.0], [0.0, 0.0, 21.099792]], "positions": [[0.678684, 7.545888, 16.38492], [2.037849, 1.570684, 17.001406], [0.678684, 3.912919, 17.555837], [2.037849, 6.133328, 18.237597], [0.678684, 0.245421, 18.905398], [2.037849, 2.519576, 19.513213], [0.678684, 4.77002, 20.144828], [2.037849, 7.016906, 20.796733], [0.678684, 1.163688, 0.330129], [2.037849, 3.410573, 0.982035], [0.678684, 5.661018, 1.613649], [2.037849, 7.935173, 2.221464], [0.678684, 2.047265, 2.889265], [2.037849, 4.267675, 3.571025], [0.678684, 6.609909, 4.125457], [2.037849, 0.634706, 4.741943], [2.037849, 3.468392, 15.291839], [0.678684, 5.64818, 14.675353], [2.037849, 7.990415, 14.120921], [0.678684, 2.055832, 13.439161], [2.037849, 4.322917, 12.77136], [0.678684, 6.597072, 12.163545], [2.037849, 0.692524, 11.531931], [0.678684, 2.93941, 10.880025], [2.037849, 5.241184, 10.246837], [0.678684, 7.488069, 9.594932], [2.037849, 1.583522, 8.963317], [0.678684, 3.857677, 8.355502], [2.037849, 6.124761, 7.687701], [0.678684, 0.190179, 7.005941], [2.037849, 2.532413, 6.45151], [0.678684, 4.712202, 5.835024], [3.397014, 7.545888, 16.38492], [4.75618, 1.570684, 17.001406], [3.397014, 3.912919, 17.555837], [4.75618, 6.133328, 18.237597], [3.397014, 0.245421, 18.905398], [4.75618, 2.519576, 19.513213], [3.397014, 4.77002, 20.144828], [4.75618, 7.016906, 20.796733], [3.397014, 1.163688, 0.330129], [4.75618, 3.410573, 0.982035], [3.397014, 5.661018, 1.613649], [4.75618, 7.935173, 2.221464], [3.397014, 2.047265, 2.889265], [4.75618, 4.267675, 3.571025], [3.397014, 6.609909, 4.125457], [4.75618, 0.634706, 4.741943], [4.75618, 3.468392, 15.291839], [3.397014, 5.64818, 14.675353], [4.75618, 7.990415, 14.120921], [3.397014, 2.055832, 13.439161], [4.75618, 4.322917, 12.77136], [3.397014, 6.597072, 12.163545], [4.75618, 0.692524, 11.531931], [3.397014, 2.93941, 10.880025], [4.75618, 5.241184, 10.246837], [3.397014, 7.488069, 9.594932], [4.75618, 1.583522, 8.963317], [3.397014, 3.857677, 8.355502], [4.75618, 6.124761, 7.687701], [3.397014, 0.190179, 7.005941], [4.75618, 2.532413, 6.45151], [3.397014, 4.712202, 5.835024], [6.115345, 7.545888, 16.38492], [7.47451, 1.570684, 17.001406], [6.115345, 3.912919, 17.555837], [7.47451, 6.133328, 18.237597], [6.115345, 0.245421, 18.905398], [7.47451, 2.519576, 19.513213], [6.115345, 4.77002, 20.144828], [7.47451, 7.016906, 20.796733], [6.115345, 1.163688, 0.330129], [7.47451, 3.410573, 0.982035], [6.115345, 5.661018, 1.613649], [7.47451, 7.935173, 2.221464], [6.115345, 2.047265, 2.889265], [7.47451, 4.267675, 3.571025], [6.115345, 6.609909, 4.125457], [7.47451, 0.634706, 4.741943], [7.47451, 3.468392, 15.291839], [6.115345, 5.64818, 14.675353], [7.47451, 7.990415, 14.120921], [6.115345, 2.055832, 13.439161], [7.47451, 4.322917, 12.77136], [6.115345, 6.597072, 12.163545], [7.47451, 0.692524, 11.531931], [6.115345, 2.93941, 10.880025], [7.47451, 5.241184, 10.246837], [6.115345, 7.488069, 9.594932], [7.47451, 1.583522, 8.963317], [6.115345, 3.857677, 8.355502], [7.47451, 6.124761, 7.687701], [6.115345, 0.190179, 7.005941], [7.47451, 2.532413, 6.45151], [6.115345, 4.712202, 5.835024]]}}, {"cell": "Σ9(221) tilt boundary with one Sn", "site": "in place of one Ir, 0.2 Å from site 2, with like sites only 2.72 Å apart, 11 neighbours at 2.56–3.16 Å and the next at 3.66", "energy_from_the_grain_eV": -0.618, "k_mesh": [4, 4, 2], "energy_eV": -1141156.014574993, "stress_GPa": [[0.8654, -0.0, -0.0], [-0.0, -1.0958, -0.253], [-0.0, -0.253, -1.9671]], "total_site_moment_bohr_magnetons": 0.0, "start_made_by": "relaxation in the learned potential PET-OMat", "start_angstrom": {"symbols": ["Ir", "Ir", "Ir", "Ir", "Ir", "Ir", "Ir", "Ir", "Ir", "Ir", "Ir", "Ir", "Ir", "Ir", "Ir", "Ir", "Ir", "Ir", "Ir", "Ir", "Ir", "Ir", "Ir", "Ir", "Ir", "Ir", "Ir", "Ir", "Ir", "Ir", "Ir", "Ir", "Ir", "Ir", "Ir", "Ir", "Ir", "Ir", "Ir", "Ir", "Ir", "Ir", "Ir", "Ir", "Ir", "Ir", "Ir", "Ir", "Ir", "Ir", "Ir", "Ir", "Ir", "Ir", "Ir", "Ir", "Ir", "Ir", "Ir", "Ir", "Ir", "Ir", "Ir", "Ir", "Ir", "Ir", "Ir", "Ir", "Ir", "Ir", "Ir", "Ir", "Ir", "Ir", "Ir", "Ir", "Ir", "Ir", "Ir", "Ir", "Ir", "Sn", "Ir", "Ir", "Ir", "Ir", "Ir", "Ir", "Ir", "Ir", "Ir", "Ir", "Ir", "Ir", "Ir", "Ir"], "cell": [[8.154992, 0.0, 0.0], [0.0, 8.154992, 0.0], [0.0, 0.0, 21.099792]], "positions": [[0.677561, 7.57662, 16.388119], [2.038793, 1.590642, 17.031925], [0.680982, 3.941222, 17.549475], [2.038793, 6.153996, 18.245544], [0.68373, 0.255556, 18.928795], [2.038793, 2.542206, 19.527848], [0.676605, 4.792811, 20.151529], [2.038793, 7.029035, 20.813309], [0.682084, 1.180836, 0.345386], [2.038793, 3.430541, 0.989357], [0.679605, 5.675745, 1.626605], [2.038793, 7.947688, 2.232006], [0.680479, 2.063349, 2.897785], [2.038793, 4.280926, 3.574121], [0.67951, 6.621614, 4.138823], [2.038793, 0.646604, 4.74263], [2.038793, 3.444868, 15.282121], [0.713684, 5.643601, 14.668521], [2.038793, 7.969959, 14.112279], [0.685054, 2.048043, 13.411045], [2.038793, 4.286371, 12.759355], [0.673788, 6.585438, 12.165342], [2.038793, 0.669437, 11.513218], [0.681003, 2.925171, 10.855851], [2.038793, 5.23395, 10.244803], [0.677514, 7.478784, 9.584183], [2.038793, 1.58501, 8.96858], [0.678632, 3.856539, 8.346698], [2.038793, 6.120042, 7.685023], [0.682722, 0.181056, 6.997911], [2.038793, 2.528555, 6.454993], [0.68104, 4.707026, 5.832597], [3.400025, 7.57662, 16.388119], [4.742694, 1.6009, 17.076634], [3.396604, 3.941222, 17.549475], [4.759, 6.156113, 18.241045], [3.393856, 0.255556, 18.928795], [4.752825, 2.542008, 19.543358], [3.400982, 4.792811, 20.151529], [4.757051, 7.031021, 20.813027], [3.395502, 1.180836, 0.345386], [4.756191, 3.430183, 0.995882], [3.397982, 5.675745, 1.626605], [4.757106, 7.94886, 2.231296], [3.397107, 2.063349, 2.897785], [4.757015, 4.28034, 3.578361], [3.398076, 6.621614, 4.138823], [4.758399, 0.645795, 4.744157], [4.722103, 3.368996, 15.283678], [3.363903, 5.643601, 14.668521], [4.727304, 8.011227, 14.109502], [3.392533, 2.048043, 13.411045], [4.747112, 4.309191, 12.735724], [3.403799, 6.585438, 12.165342], [4.757133, 0.678687, 11.518032], [3.396583, 2.925171, 10.855851], [4.760131, 5.240774, 10.24074], [3.400073, 7.478784, 9.584183], [4.757423, 1.578481, 8.950126], [3.398955, 3.856539, 8.346698], [4.75515, 6.116789, 7.681535], [3.394864, 0.181056, 6.997911], [4.757462, 2.533399, 6.44932], [3.396547, 4.707026, 5.832597], [6.116289, 7.661425, 16.400097], [7.489884, 1.6009, 17.076634], [6.116289, 3.908117, 17.581124], [7.473578, 6.156113, 18.241045], [6.116289, 0.264554, 18.94265], [7.479754, 2.542008, 19.543358], [6.116289, 4.79183, 20.154574], [7.475527, 7.031021, 20.813027], [6.116289, 1.182716, 0.349556], [7.476387, 3.430183, 0.995882], [6.116289, 5.675849, 1.625646], [7.475472, 7.94886, 2.231296], [6.116289, 2.063313, 2.900328], [7.475563, 4.28034, 3.578361], [6.116289, 6.620496, 4.13835], [7.47418, 0.645795, 4.744157], [7.510475, 3.368996, 15.283678], [6.116289, 5.595838, 14.885559], [7.505275, 8.011227, 14.109502], [6.116289, 2.053021, 13.428736], [7.485466, 4.309191, 12.735724], [6.116289, 6.590099, 12.163772], [7.475445, 0.678687, 11.518032], [6.116289, 2.928726, 10.880546], [7.472448, 5.240774, 10.24074], [6.116289, 7.489223, 9.568944], [7.475155, 1.578481, 8.950126], [6.116289, 3.853331, 8.354094], [7.477429, 6.116789, 7.681535], [6.116289, 0.183687, 7.01003], [7.475116, 2.533399, 6.44932], [6.116289, 4.708151, 5.834913]]}, "relaxed_by_dft_angstrom": {"symbols": ["Ir", "Ir", "Ir", "Ir", "Ir", "Ir", "Ir", "Ir", "Ir", "Ir", "Ir", "Ir", "Ir", "Ir", "Ir", "Ir", "Ir", "Ir", "Ir", "Ir", "Ir", "Ir", "Ir", "Ir", "Ir", "Ir", "Ir", "Ir", "Ir", "Ir", "Ir", "Ir", "Ir", "Ir", "Ir", "Ir", "Ir", "Ir", "Ir", "Ir", "Ir", "Ir", "Ir", "Ir", "Ir", "Ir", "Ir", "Ir", "Ir", "Ir", "Ir", "Ir", "Ir", "Ir", "Ir", "Ir", "Ir", "Ir", "Ir", "Ir", "Ir", "Ir", "Ir", "Ir", "Ir", "Ir", "Ir", "Ir", "Ir", "Ir", "Ir", "Ir", "Ir", "Ir", "Ir", "Ir", "Ir", "Ir", "Ir", "Ir", "Ir", "Sn", "Ir", "Ir", "Ir", "Ir", "Ir", "Ir", "Ir", "Ir", "Ir", "Ir", "Ir", "Ir", "Ir", "Ir"], "cell": [[8.154992, 0.0, 0.0], [0.0, 8.154992, 0.0], [0.0, 0.0, 21.099792]], "positions": [[0.67941, 7.57767, 16.391817], [2.038793, 1.587225, 17.028147], [0.683483, 3.942655, 17.554677], [2.038793, 6.154384, 18.244967], [0.68322, 0.259012, 18.931008], [2.038793, 2.544652, 19.526497], [0.677702, 4.79432, 20.15539], [2.038793, 7.029644, 20.81208], [0.682445, 1.18252, 0.345397], [2.038793, 3.429689, 0.991284], [0.680264, 5.67724, 1.627763], [2.038793, 7.951037, 2.231747], [0.679333, 2.06639, 2.900021], [2.038793, 4.285079, 3.573059], [0.679892, 6.623016, 4.138309], [2.038793, 0.647422, 4.741453], [2.038793, 3.448785, 15.282542], [0.724086, 5.651344, 14.654929], [2.038793, 7.96973, 14.117948], [0.677819, 2.045497, 13.411479], [2.038793, 4.278986, 12.757198], [0.672985, 6.582869, 12.158162], [2.038793, 0.667897, 11.519244], [0.68225, 2.923974, 10.857306], [2.038793, 5.233665, 10.241218], [0.67617, 7.478211, 9.584889], [2.038793, 1.580118, 8.966265], [0.679377, 3.856267, 8.347134], [2.038793, 6.120003, 7.685443], [0.684809, 0.180316, 6.993687], [2.038793, 2.529193, 6.452801], [0.680248, 4.707649, 5.831699], [3.398177, 7.57767, 16.391817], [4.74134, 1.602516, 17.066671], [3.394104, 3.942655, 17.554677], [4.758391, 6.155088, 18.240241], [3.394366, 0.259012, 18.931008], [4.752625, 2.543599, 19.543168], [3.399885, 4.79432, 20.15539], [4.758308, 7.034012, 20.812372], [3.395141, 1.18252, 0.345397], [4.756983, 3.431066, 0.99578], [3.397323, 5.67724, 1.627763], [4.757038, 7.952657, 2.232707], [3.398253, 2.06639, 2.900021], [4.758106, 4.285153, 3.575381], [3.397694, 6.623016, 4.138309], [4.757174, 0.646185, 4.746107], [4.714585, 3.370233, 15.287273], [3.3535, 5.651344, 14.654929], [4.732543, 7.999235, 14.112613], [3.399767, 2.045497, 13.411479], [4.753519, 4.306047, 12.739451], [3.404601, 6.582869, 12.158162], [4.755883, 0.680246, 11.518865], [3.395337, 2.923974, 10.857306], [4.762954, 5.238381, 10.24027], [3.401417, 7.478211, 9.584889], [4.757346, 1.576306, 8.949146], [3.398209, 3.856267, 8.347134], [4.753835, 6.119234, 7.676278], [3.392777, 0.180316, 6.993687], [4.758148, 2.534059, 6.451898], [3.397338, 4.707649, 5.831699], [6.116289, 7.643261, 16.409196], [7.491238, 1.602516, 17.066671], [6.116289, 3.907977, 17.579764], [7.474187, 6.155088, 18.240241], [6.116289, 0.26578, 18.938393], [7.479954, 2.543599, 19.543168], [6.116289, 4.79179, 20.151978], [7.47427, 7.034012, 20.812372], [6.116289, 1.183536, 0.348416], [7.475596, 3.431066, 0.99578], [6.116289, 5.676955, 1.624809], [7.47554, 7.952657, 2.232707], [6.116289, 2.065142, 2.903368], [7.474472, 4.285153, 3.575381], [6.116289, 6.621237, 4.13771], [7.475405, 0.646185, 4.746107], [7.517993, 3.370233, 15.287273], [6.116289, 5.575892, 14.895756], [7.500035, 7.999235, 14.112613], [6.116289, 2.046422, 13.439973], [7.479059, 4.306047, 12.739451], [6.116289, 6.59643, 12.162722], [7.476695, 0.680246, 11.518865], [6.116289, 2.926474, 10.877662], [7.469624, 5.238381, 10.24027], [6.116289, 7.492523, 9.569091], [7.475232, 1.576306, 8.949146], [6.116289, 3.855239, 8.356917], [7.478744, 6.119234, 7.676278], [6.116289, 0.183438, 7.01082], [7.474431, 2.534059, 6.451898], [6.116289, 4.707015, 5.835955]]}}, {"cell": "Σ9(221) tilt boundary with one Sn", "site": "in place of one Ir, 0.2 Å from site 4, with like sites only 2.72 Å apart, 11 neighbours at 2.69–2.92 Å and the next at 3.68", "energy_from_the_grain_eV": -0.424, "k_mesh": [4, 4, 2], "energy_eV": -1141155.823017784, "stress_GPa": [[0.4891, -0.0, -0.0], [-0.0, -1.3645, 0.0411], [-0.0, 0.0411, -1.8545]], "total_site_moment_bohr_magnetons": 0.0, "start_made_by": "relaxation in the learned potential PET-OMat", "start_angstrom": {"symbols": ["Ir", "Ir", "Ir", "Ir", "Ir", "Ir", "Ir", "Ir", "Ir", "Ir", "Ir", "Ir", "Ir", "Ir", "Ir", "Ir", "Ir", "Ir", "Ir", "Ir", "Ir", "Ir", "Ir", "Ir", "Ir", "Ir", "Ir", "Ir", "Sn", "Ir", "Ir", "Ir", "Ir", "Ir", "Ir", "Ir", "Ir", "Ir", "Ir", "Ir", "Ir", "Ir", "Ir", "Ir", "Ir", "Ir", "Ir", "Ir", "Ir", "Ir", "Ir", "Ir", "Ir", "Ir", "Ir", "Ir", "Ir", "Ir", "Ir", "Ir", "Ir", "Ir", "Ir", "Ir", "Ir", "Ir", "Ir", "Ir", "Ir", "Ir", "Ir", "Ir", "Ir", "Ir", "Ir", "Ir", "Ir", "Ir", "Ir", "Ir", "Ir", "Ir", "Ir", "Ir", "Ir", "Ir", "Ir", "Ir", "Ir", "Ir", "Ir", "Ir", "Ir", "Ir", "Ir", "Ir"], "cell": [[8.154992, 0.0, 0.0], [0.0, 8.154992, 0.0], [0.0, 0.0, 21.099792]], "positions": [[0.680492, 7.556473, 16.393843], [2.038793, 1.58, 17.003983], [0.680155, 3.924176, 17.558046], [2.038793, 6.145736, 18.242216], [0.679817, 0.260171, 18.906882], [2.038793, 2.531889, 19.512758], [0.679728, 4.781916, 20.144087], [2.038793, 7.033995, 20.793482], [0.679748, 1.176206, 0.330993], [2.038793, 3.422742, 0.97791], [0.68152, 5.680948, 1.599914], [2.038793, 7.947742, 2.224533], [0.67935, 2.058604, 2.888604], [2.038793, 4.286846, 3.53861], [0.68012, 6.617874, 4.119616], [2.038793, 0.649942, 4.7461], [2.038793, 3.472616, 15.297558], [0.678278, 5.651629, 14.697551], [2.038793, 7.986654, 14.130524], [0.680472, 2.052706, 13.46089], [2.038793, 4.317394, 12.801951], [0.680088, 6.593144, 12.178793], [2.038793, 0.690515, 11.546287], [0.679557, 2.939189, 10.902226], [2.038793, 5.231108, 10.275184], [0.667158, 7.486247, 9.633406], [2.038793, 1.573626, 8.987712], [0.667562, 3.8293, 8.379549], [2.038793, 6.16133, 7.505223], [0.648729, 0.262472, 7.035155], [2.038793, 2.521787, 6.48832], [0.656029, 4.620142, 5.774091], [3.397094, 7.556473, 16.393843], [4.757632, 1.578315, 17.002928], [3.397431, 3.924176, 17.558046], [4.756799, 6.145072, 18.241888], [3.397769, 0.260171, 18.906882], [4.757152, 2.532093, 19.512623], [3.397858, 4.781916, 20.144087], [4.757933, 7.032912, 20.792663], [3.397838, 1.176206, 0.330993], [4.757164, 3.421303, 0.978052], [3.396066, 5.680948, 1.599914], [4.7571, 7.946747, 2.220586], [3.398236, 2.058604, 2.888604], [4.766171, 4.297781, 3.529496], [3.397466, 6.617874, 4.119616], [4.760311, 0.648109, 4.737925], [4.761024, 3.472043, 15.300657], [3.399309, 5.651629, 14.697551], [4.75622, 7.989152, 14.137752], [3.397114, 2.052706, 13.46089], [4.755105, 4.326311, 12.790723], [3.397498, 6.593144, 12.178793], [4.759304, 0.691172, 11.558207], [3.398029, 2.939189, 10.902226], [4.750007, 5.237998, 10.25923], [3.410429, 7.486247, 9.633406], [4.766166, 1.575556, 8.996638], [3.410024, 3.8293, 8.379549], [4.800464, 6.102238, 7.708127], [3.428857, 0.262472, 7.035155], [4.780833, 2.51451, 6.482721], [3.421557, 4.620142, 5.774091], [6.116289, 7.554706, 16.393162], [7.474946, 1.578315, 17.002928], [6.116289, 3.924798, 17.55919], [7.475779, 6.145072, 18.241888], [6.116289, 0.259131, 18.906973], [7.475426, 2.532093, 19.512623], [6.116289, 4.782337, 20.14437], [7.474645, 7.032912, 20.792663], [6.116289, 1.175301, 0.330145], [7.475414, 3.421303, 0.978052], [6.116289, 5.680714, 1.606008], [7.475478, 7.946747, 2.220586], [6.116289, 2.06095, 2.885772], [7.466407, 4.297781, 3.529496], [6.116289, 6.617293, 4.135381], [7.472268, 0.648109, 4.737925], [7.471554, 3.472043, 15.300657], [6.116289, 5.650967, 14.690427], [7.476358, 7.989152, 14.137752], [6.116289, 2.048608, 13.436805], [7.477474, 4.326311, 12.790723], [6.116289, 6.594597, 12.178237], [7.473274, 0.691172, 11.558207], [6.116289, 2.947337, 10.906743], [7.482571, 5.237998, 10.25923], [6.116289, 7.497207, 9.601438], [7.466412, 1.575556, 8.996638], [6.116289, 3.851327, 8.381044], [7.432114, 6.102238, 7.708127], [6.116289, 0.157491, 6.994624], [7.451745, 2.51451, 6.482721], [6.116289, 4.680834, 5.827792]]}, "relaxed_by_dft_angstrom": {"symbols": ["Ir", "Ir", "Ir", "Ir", "Ir", "Ir", "Ir", "Ir", "Ir", "Ir", "Ir", "Ir", "Ir", "Ir", "Ir", "Ir", "Ir", "Ir", "Ir", "Ir", "Ir", "Ir", "Ir", "Ir", "Ir", "Ir", "Ir", "Ir", "Sn", "Ir", "Ir", "Ir", "Ir", "Ir", "Ir", "Ir", "Ir", "Ir", "Ir", "Ir", "Ir", "Ir", "Ir", "Ir", "Ir", "Ir", "Ir", "Ir", "Ir", "Ir", "Ir", "Ir", "Ir", "Ir", "Ir", "Ir", "Ir", "Ir", "Ir", "Ir", "Ir", "Ir", "Ir", "Ir", "Ir", "Ir", "Ir", "Ir", "Ir", "Ir", "Ir", "Ir", "Ir", "Ir", "Ir", "Ir", "Ir", "Ir", "Ir", "Ir", "Ir", "Ir", "Ir", "Ir", "Ir", "Ir", "Ir", "Ir", "Ir", "Ir", "Ir", "Ir", "Ir", "Ir", "Ir", "Ir"], "cell": [[8.154992, 0.0, 0.0], [0.0, 8.154992, 0.0], [0.0, 0.0, 21.099792]], "positions": [[0.680271, 7.55972, 16.393456], [2.038793, 1.582062, 17.00902], [0.678328, 3.927127, 17.554098], [2.038793, 6.142923, 18.239485], [0.680963, 0.257577, 18.90741], [2.038793, 2.532879, 19.514785], [0.67897, 4.779993, 20.145288], [2.038793, 7.03069, 20.793515], [0.680197, 1.174382, 0.329455], [2.038793, 3.41813, 0.980201], [0.682075, 5.677437, 1.599076], [2.038793, 7.950641, 2.223496], [0.678568, 2.053176, 2.894804], [2.038793, 4.282641, 3.546348], [0.678706, 6.613162, 4.113346], [2.038793, 0.642783, 4.744749], [2.038793, 3.467521, 15.297622], [0.678133, 5.648244, 14.699622], [2.038793, 7.976892, 14.125145], [0.680753, 2.051429, 13.463099], [2.038793, 4.314582, 12.81054], [0.682843, 6.594856, 12.175479], [2.038793, 0.692926, 11.548965], [0.682119, 2.942566, 10.899039], [2.038793, 5.234584, 10.270806], [0.669954, 7.484141, 9.625275], [2.038793, 1.570914, 8.989165], [0.669658, 3.831901, 8.374858], [2.038793, 6.166165, 7.50197], [0.655289, 0.269045, 7.036548], [2.038793, 2.524097, 6.481362], [0.658951, 4.62922, 5.778545], [3.397315, 7.55972, 16.393456], [4.757057, 1.578209, 17.005924], [3.399258, 3.927127, 17.554098], [4.754983, 6.142914, 18.240341], [3.396623, 0.257577, 18.90741], [4.757144, 2.532376, 19.51313], [3.398616, 4.779993, 20.145288], [4.75847, 7.030113, 20.792811], [3.397389, 1.174382, 0.329455], [4.755993, 3.417313, 0.982109], [3.395511, 5.677437, 1.599076], [4.75885, 7.948055, 2.218585], [3.399018, 2.053176, 2.894804], [4.759649, 4.295329, 3.533846], [3.39888, 6.613162, 4.113346], [4.75968, 0.636817, 4.743133], [4.764441, 3.468302, 15.299421], [3.399453, 5.648244, 14.699622], [4.754482, 7.986869, 14.137494], [3.396833, 2.051429, 13.463099], [4.754245, 4.326942, 12.790229], [3.394743, 6.594856, 12.175479], [4.760943, 0.69356, 11.559888], [3.395467, 2.942566, 10.899039], [4.749982, 5.240532, 10.25473], [3.407632, 7.484141, 9.625275], [4.766819, 1.581042, 9.003181], [3.407929, 3.831901, 8.374858], [4.802571, 6.109747, 7.702145], [3.422297, 0.269045, 7.036548], [4.782609, 2.51533, 6.485417], [3.418635, 4.62922, 5.778545], [6.116289, 7.553986, 16.394951], [7.475521, 1.578209, 17.005924], [6.116289, 3.925454, 17.557602], [7.477595, 6.142914, 18.240341], [6.116289, 0.256304, 18.908843], [7.475434, 2.532376, 19.51313], [6.116289, 4.781237, 20.145005], [7.474108, 7.030113, 20.792811], [6.116289, 1.177697, 0.327858], [7.476585, 3.417313, 0.982109], [6.116289, 5.673706, 1.606518], [7.473729, 7.948055, 2.218585], [6.116289, 2.059277, 2.893337], [7.472929, 4.295329, 3.533846], [6.116289, 6.616912, 4.125847], [7.472898, 0.636817, 4.743133], [7.468137, 3.468302, 15.299421], [6.116289, 5.651522, 14.687825], [7.478096, 7.986869, 14.137494], [6.116289, 2.047604, 13.439522], [7.478333, 4.326942, 12.790229], [6.116289, 6.594611, 12.177379], [7.471635, 0.69356, 11.559888], [6.116289, 2.955458, 10.906819], [7.482596, 5.240532, 10.25473], [6.116289, 7.503099, 9.599658], [7.465759, 1.581042, 9.003181], [6.116289, 3.861044, 8.374326], [7.430007, 6.109747, 7.702145], [6.116289, 0.171009, 7.005862], [7.449969, 2.51533, 6.485417], [6.116289, 4.688339, 5.826096]]}}, {"cell": "Σ9(221) tilt boundary with one Sn", "site": "in place of one Ir, 0.2 Å from site 3, with like sites only 2.72 Å apart, 12 neighbours at 2.69–3.24 Å and the next at 3.63", "energy_from_the_grain_eV": -0.387, "k_mesh": [4, 4, 2], "energy_eV": -1141155.7805436675, "stress_GPa": [[0.6208, -0.0, -0.0], [-0.0, -0.8026, 0.3781], [-0.0, 0.3781, -2.0808]], "total_site_moment_bohr_magnetons": 0.0, "start_made_by": "relaxation in the learned potential PET-OMat", "start_angstrom": {"symbols": ["Ir", "Ir", "Ir", "Ir", "Ir", "Ir", "Ir", "Ir", "Ir", "Ir", "Ir", "Ir", "Ir", "Ir", "Ir", "Ir", "Ir", "Ir", "Sn", "Ir", "Ir", "Ir", "Ir", "Ir", "Ir", "Ir", "Ir", "Ir", "Ir", "Ir", "Ir", "Ir", "Ir", "Ir", "Ir", "Ir", "Ir", "Ir", "Ir", "Ir", "Ir", "Ir", "Ir", "Ir", "Ir", "Ir", "Ir", "Ir", "Ir", "Ir", "Ir", "Ir", "Ir", "Ir", "Ir", "Ir", "Ir", "Ir", "Ir", "Ir", "Ir", "Ir", "Ir", "Ir", "Ir", "Ir", "Ir", "Ir", "Ir", "Ir", "Ir", "Ir", "Ir", "Ir", "Ir", "Ir", "Ir", "Ir", "Ir", "Ir", "Ir", "Ir", "Ir", "Ir", "Ir", "Ir", "Ir", "Ir", "Ir", "Ir", "Ir", "Ir", "Ir", "Ir", "Ir", "Ir"], "cell": [[8.154992, 0.0, 0.0], [0.0, 8.154992, 0.0], [0.0, 0.0, 21.099792]], "positions": [[0.646233, 7.485392, 16.440477], [2.038793, 1.549594, 17.033621], [0.681564, 3.88762, 17.571321], [2.038793, 6.118497, 18.252987], [0.681415, 0.237063, 18.933583], [2.038793, 2.506421, 19.543114], [0.681369, 4.752231, 20.165335], [2.038793, 7.001985, 20.810107], [0.677808, 1.152875, 0.348635], [2.038793, 3.399559, 0.9971], [0.679411, 5.650318, 1.624468], [2.038793, 7.925606, 2.230477], [0.680095, 2.03912, 2.902485], [2.038793, 4.257301, 3.580983], [0.679304, 6.608422, 4.127916], [2.038793, 0.630049, 4.746755], [2.038793, 3.444928, 15.296007], [0.675117, 5.619189, 14.684675], [2.038793, 8.148126, 14.214325], [0.633335, 2.135534, 13.380187], [2.038793, 4.345822, 12.764339], [0.678484, 6.620587, 12.161011], [2.038793, 0.729549, 11.471041], [0.678356, 2.973458, 10.856674], [2.038793, 5.26517, 10.245848], [0.677534, 7.507351, 9.590366], [2.038793, 1.611025, 8.940376], [0.679917, 3.880203, 8.339458], [2.038793, 6.142648, 7.687373], [0.678521, 0.206253, 7.00624], [2.038793, 2.542432, 6.449447], [0.68058, 4.724443, 5.832957], [3.431353, 7.485392, 16.440477], [4.756891, 1.551007, 16.999172], [3.396022, 3.88762, 17.571321], [4.763916, 6.101879, 18.276205], [3.396171, 0.237063, 18.933583], [4.756146, 2.503283, 19.523394], [3.396217, 4.752231, 20.165335], [4.75855, 7.005321, 20.816373], [3.399778, 1.152875, 0.348635], [4.758437, 3.397394, 0.995994], [3.398175, 5.650318, 1.624468], [4.757496, 7.927192, 2.23227], [3.397491, 2.03912, 2.902485], [4.757361, 4.25608, 3.581854], [3.398283, 6.608422, 4.127916], [4.758785, 0.629492, 4.748701], [4.75937, 3.469668, 15.30294], [3.402469, 5.619189, 14.684675], [4.795473, 8.011809, 14.128564], [3.444251, 2.135534, 13.380187], [4.768024, 4.371106, 12.753577], [3.399102, 6.620587, 12.161011], [4.753415, 0.714634, 11.524496], [3.39923, 2.973458, 10.856674], [4.762699, 5.259037, 10.225607], [3.400052, 7.507351, 9.590366], [4.757658, 1.603788, 8.955737], [3.397669, 3.880203, 8.339458], [4.756019, 6.142965, 7.67647], [3.399065, 0.206253, 7.00624], [4.758768, 2.546525, 6.443702], [3.397006, 4.724443, 5.832957], [6.116289, 7.520836, 16.406695], [7.475687, 1.551007, 16.999172], [6.116289, 3.891205, 17.576945], [7.468662, 6.101879, 18.276205], [6.116289, 0.231682, 18.920394], [7.476432, 2.503283, 19.523394], [6.116289, 4.75677, 20.160004], [7.474028, 7.005321, 20.816373], [6.116289, 1.152818, 0.34172], [7.474141, 3.397394, 0.995994], [6.116289, 5.647681, 1.626971], [7.475082, 7.927192, 2.23227], [6.116289, 2.040032, 2.897411], [7.475217, 4.25608, 3.581854], [6.116289, 6.60651, 4.129587], [7.473793, 0.629492, 4.748701], [7.473208, 3.469668, 15.30294], [6.116289, 5.662661, 14.671551], [7.437105, 8.011809, 14.128564], [6.116289, 2.076144, 13.442259], [7.464554, 4.371106, 12.753577], [6.116289, 6.615902, 12.156769], [7.479163, 0.714634, 11.524496], [6.116289, 2.956031, 10.871779], [7.469879, 5.259037, 10.225607], [6.116289, 7.508471, 9.585422], [7.47492, 1.603788, 8.955737], [6.116289, 3.883704, 8.358698], [7.476559, 6.142965, 7.67647], [6.116289, 0.208694, 7.009411], [7.47381, 2.546525, 6.443702], [6.116289, 4.722217, 5.83695]]}, "relaxed_by_dft_angstrom": {"symbols": ["Ir", "Ir", "Ir", "Ir", "Ir", "Ir", "Ir", "Ir", "Ir", "Ir", "Ir", "Ir", "Ir", "Ir", "Ir", "Ir", "Ir", "Ir", "Sn", "Ir", "Ir", "Ir", "Ir", "Ir", "Ir", "Ir", "Ir", "Ir", "Ir", "Ir", "Ir", "Ir", "Ir", "Ir", "Ir", "Ir", "Ir", "Ir", "Ir", "Ir", "Ir", "Ir", "Ir", "Ir", "Ir", "Ir", "Ir", "Ir", "Ir", "Ir", "Ir", "Ir", "Ir", "Ir", "Ir", "Ir", "Ir", "Ir", "Ir", "Ir", "Ir", "Ir", "Ir", "Ir", "Ir", "Ir", "Ir", "Ir", "Ir", "Ir", "Ir", "Ir", "Ir", "Ir", "Ir", "Ir", "Ir", "Ir", "Ir", "Ir", "Ir", "Ir", "Ir", "Ir", "Ir", "Ir", "Ir", "Ir", "Ir", "Ir", "Ir", "Ir", "Ir", "Ir", "Ir", "Ir"], "cell": [[8.154992, 0.0, 0.0], [0.0, 8.154992, 0.0], [0.0, 0.0, 21.099792]], "positions": [[0.653805, 7.499052, 16.433137], [2.038793, 1.553711, 17.045288], [0.684317, 3.886612, 17.568073], [2.038793, 6.112785, 18.243261], [0.678496, 0.230654, 18.92596], [2.038793, 2.507218, 19.544289], [0.680186, 4.750528, 20.162785], [2.038793, 6.999104, 20.805995], [0.679435, 1.15116, 0.347173], [2.038793, 3.396884, 0.997266], [0.679349, 5.646547, 1.623076], [2.038793, 7.923512, 2.226746], [0.68145, 2.034473, 2.906595], [2.038793, 4.251492, 3.586273], [0.679278, 6.605115, 4.122618], [2.038793, 0.621173, 4.749047], [2.038793, 3.441909, 15.292364], [0.674872, 5.613388, 14.697119], [2.038793, 8.136882, 14.207703], [0.632991, 2.128291, 13.388182], [2.038793, 4.354522, 12.76626], [0.677039, 6.625069, 12.165307], [2.038793, 0.732389, 11.469224], [0.682141, 2.976668, 10.858393], [2.038793, 5.267407, 10.247356], [0.678575, 7.51023, 9.590633], [2.038793, 1.616746, 8.934387], [0.678733, 3.887202, 8.339596], [2.038793, 6.149374, 7.687815], [0.67829, 0.2168, 7.011], [2.038793, 2.55004, 6.442812], [0.680431, 4.734491, 5.836], [3.423781, 7.499052, 16.433137], [4.76159, 1.55051, 17.006314], [3.393269, 3.886612, 17.568073], [4.766944, 6.098986, 18.26536], [3.39909, 0.230654, 18.92596], [4.756633, 2.500442, 19.526276], [3.3974, 4.750528, 20.162785], [4.757878, 7.000647, 20.81466], [3.398151, 1.15116, 0.347173], [4.757978, 3.394296, 0.996876], [3.398237, 5.646547, 1.623076], [4.758329, 7.925061, 2.229766], [3.396136, 2.034473, 2.906595], [4.757057, 4.251532, 3.585442], [3.398308, 6.605115, 4.122618], [4.76044, 0.621384, 4.749632], [4.759251, 3.465274, 15.302937], [3.402714, 5.613388, 14.697119], [4.787106, 8.016903, 14.130492], [3.444595, 2.128291, 13.388182], [4.76702, 4.371813, 12.758732], [3.400548, 6.625069, 12.165307], [4.752505, 0.715572, 11.527214], [3.395445, 2.976668, 10.858393], [4.761537, 5.25864, 10.226398], [3.399011, 7.51023, 9.590633], [4.756026, 1.610523, 8.955217], [3.398853, 3.887202, 8.339596], [4.757123, 6.150892, 7.674759], [3.399296, 0.2168, 7.011], [4.756135, 2.551265, 6.439465], [3.397155, 4.734491, 5.836], [6.116289, 7.523331, 16.402312], [7.470988, 1.55051, 17.006314], [6.116289, 3.884174, 17.579686], [7.465635, 6.098986, 18.26536], [6.116289, 0.225232, 18.922677], [7.475945, 2.500442, 19.526276], [6.116289, 4.753126, 20.156018], [7.4747, 7.000647, 20.81466], [6.116289, 1.150288, 0.34337], [7.4746, 3.394296, 0.996876], [6.116289, 5.641576, 1.625506], [7.474249, 7.925061, 2.229766], [6.116289, 2.035701, 2.897675], [7.475521, 4.251532, 3.585442], [6.116289, 6.600293, 4.122724], [7.472138, 0.621384, 4.749632], [7.473327, 3.465274, 15.302937], [6.116289, 5.655991, 14.670992], [7.445472, 8.016903, 14.130492], [6.116289, 2.075165, 13.439116], [7.465558, 4.371813, 12.758732], [6.116289, 6.612982, 12.152963], [7.480073, 0.715572, 11.527214], [6.116289, 2.957338, 10.874848], [7.471041, 5.25864, 10.226398], [6.116289, 7.516328, 9.587119], [7.476552, 1.610523, 8.955217], [6.116289, 3.889394, 8.355275], [7.475455, 6.150892, 7.674759], [6.116289, 0.218909, 7.013035], [7.476443, 2.551265, 6.439465], [6.116289, 4.72753, 5.838379]]}}, {"cell": "clean Σ5(100) twist boundary", "k_mesh": [4, 4, 2], "energy_eV": -1194859.4701847893, "stress_GPa": [[1.1588, 0.0, -0.0], [0.0, 1.1588, -0.0], [-0.0, -0.0, -0.0754]], "total_site_moment_bohr_magnetons": 0.0, "start_made_by": "relaxation in the learned potential PET-OMat", "start_angstrom": {"symbols": ["Ir", "Ir", "Ir", "Ir", "Ir", "Ir", "Ir", "Ir", "Ir", "Ir", "Ir", "Ir", "Ir", "Ir", "Ir", "Ir", "Ir", "Ir", "Ir", "Ir", "Ir", "Ir", "Ir", "Ir", "Ir", "Ir", "Ir", "Ir", "Ir", "Ir", "Ir", "Ir", "Ir", "Ir", "Ir", "Ir", "Ir", "Ir", "Ir", "Ir", "Ir", "Ir", "Ir", "Ir", "Ir", "Ir", "Ir", "Ir", "Ir", "Ir", "Ir", "Ir", "Ir", "Ir", "Ir", "Ir", "Ir", "Ir", "Ir", "Ir", "Ir", "Ir", "Ir", "Ir", "Ir", "Ir", "Ir", "Ir", "Ir", "Ir", "Ir", "Ir", "Ir", "Ir", "Ir", "Ir", "Ir", "Ir", "Ir", "Ir", "Ir", "Ir", "Ir", "Ir", "Ir", "Ir", "Ir", "Ir", "Ir", "Ir", "Ir", "Ir", "Ir", "Ir", "Ir", "Ir", "Ir", "Ir", "Ir", "Ir"], "cell": [[8.154992, -2.718331, 0.0], [2.718331, 8.154992, 0.0], [0.0, 0.0, 19.742347]], "positions": [[7.869283, 2.595822, 15.988412], [2.447901, 2.577723, 15.988412], [2.449311, 5.312743, 15.67118], [10.605713, 5.329432, 15.988412], [7.902661, -0.125328, 15.988412], [9.24627, 3.935602, 17.812352], [3.807344, 3.971553, 17.812352], [6.508831, 1.234114, 17.812352], [1.090146, 1.235247, 17.849702], [9.263113, 1.236379, 17.812352], [10.581943, 5.308382, 0.010557], [7.881611, -0.101558, 0.010557], [7.890333, 2.572052, 0.010557], [2.471671, 2.598773, 0.010557], [2.449311, 5.312743, 0.010557], [1.090146, 1.235247, 1.913758], [9.263113, 1.236379, 1.951109], [9.24627, 3.935602, 1.951109], [3.807344, 3.971553, 1.951109], [6.508831, 1.234114, 1.951109], [2.447901, 2.577723, 3.775049], [2.449311, 5.312743, 4.09228], [5.169051, 2.611102, 3.775049], [7.902661, -0.125328, 3.775049], [7.869283, 2.595822, 3.775049], [8.715669, 2.313693, 13.646222], [2.73003, 3.424109, 13.646222], [10.323584, 4.483046, 13.646222], [7.056275, 0.1568, 13.646222], [1.090146, 1.235247, 13.963454], [2.449311, 5.312743, 11.784931], [4.635667, 3.695446, 11.822282], [6.784939, 2.062438, 11.822282], [8.987006, 0.408056, 11.822282], [8.417947, 4.211709, 11.822282], [7.087378, 0.163186, 9.88173], [1.090146, 1.235247, 9.88173], [8.684567, 2.307308, 9.88173], [2.736415, 3.393007, 9.88173], [10.317198, 4.514148, 9.88173], [8.987006, 0.408056, 7.941179], [2.981285, 1.493379, 7.941179], [2.449311, 5.312743, 7.978529], [4.635667, 3.695446, 7.941179], [6.784939, 2.062438, 7.941179], [2.73003, 3.424109, 6.117239], [10.323584, 4.483046, 6.117239], [7.056275, 0.1568, 6.117239], [1.090146, 1.235247, 5.800007], [8.715669, 2.313693, 6.117239], [2.432621, -0.122508, 15.988412], [7.884562, 5.296053, 15.988412], [5.167641, -0.123918, 15.67118], [5.169051, 2.611102, 15.988412], [5.184331, 5.311333, 15.988412], [3.809609, 1.217271, 17.812352], [6.525674, -1.465108, 17.812352], [3.7905, 6.670776, 17.812352], [6.526807, 3.953578, 17.849702], [6.544783, 6.673041, 17.812352], [5.145281, 2.590051, 0.010557], [5.163281, 5.335103, 0.010557], [2.453672, -0.146278, 0.010557], [7.908332, 5.317104, 0.010557], [5.167641, -0.123918, 0.010557], [6.526807, 3.953578, 1.913758], [6.544783, 6.673041, 1.951109], [3.809609, 1.217271, 1.951109], [6.525674, -1.465108, 1.951109], [3.7905, 6.670776, 1.951109], [7.884562, 5.296053, 3.775049], [5.167641, -0.123918, 4.09228], [10.605713, 5.329432, 3.775049], [5.184331, 5.311333, 3.775049], [2.432621, -0.122508, 3.775049], [3.279008, -0.404637, 13.646222], [8.166691, 6.14244, 13.646222], [4.886923, 1.764716, 13.646222], [4.337945, 5.593462, 13.646222], [6.526807, 3.953578, 13.963454], [5.167641, -0.123918, 11.784931], [7.353997, -1.741215, 11.822282], [4.066608, 7.499099, 11.822282], [6.268675, 5.844717, 11.822282], [2.981285, 1.493379, 11.822282], [4.369047, 5.599847, 9.88173], [6.526807, 3.953578, 9.88173], [3.247905, -0.411023, 9.88173], [8.173077, 6.111337, 9.88173], [4.880537, 1.795818, 9.88173], [6.268675, 5.844717, 7.941179], [8.417947, 4.211709, 7.941179], [5.167641, -0.123918, 7.978529], [7.353997, -1.741215, 7.941179], [4.066608, 7.499099, 7.941179], [8.166691, 6.14244, 6.117239], [4.886923, 1.764716, 6.117239], [4.337945, 5.593462, 6.117239], [6.526807, 3.953578, 5.800007], [3.279008, -0.404637, 6.117239]]}, "relaxed_by_dft_angstrom": {"symbols": ["Ir", "Ir", "Ir", "Ir", "Ir", "Ir", "Ir", "Ir", "Ir", "Ir", "Ir", "Ir", "Ir", "Ir", "Ir", "Ir", "Ir", "Ir", "Ir", "Ir", "Ir", "Ir", "Ir", "Ir", "Ir", "Ir", "Ir", "Ir", "Ir", "Ir", "Ir", "Ir", "Ir", "Ir", "Ir", "Ir", "Ir", "Ir", "Ir", "Ir", "Ir", "Ir", "Ir", "Ir", "Ir", "Ir", "Ir", "Ir", "Ir", "Ir", "Ir", "Ir", "Ir", "Ir", "Ir", "Ir", "Ir", "Ir", "Ir", "Ir", "Ir", "Ir", "Ir", "Ir", "Ir", "Ir", "Ir", "Ir", "Ir", "Ir", "Ir", "Ir", "Ir", "Ir", "Ir", "Ir", "Ir", "Ir", "Ir", "Ir", "Ir", "Ir", "Ir", "Ir", "Ir", "Ir", "Ir", "Ir", "Ir", "Ir", "Ir", "Ir", "Ir", "Ir", "Ir", "Ir", "Ir", "Ir", "Ir", "Ir"], "cell": [[8.154992, -2.718331, 0.0], [2.718331, 8.154992, 0.0], [0.0, 0.0, 19.742347]], "positions": [[7.865153, 2.603709, 15.983726], [2.440014, 2.573593, 15.983726], [2.449311, 5.312743, 15.682297], [10.6136, 5.333562, 15.983726], [7.906791, -0.133215, 15.983726], [9.245065, 3.939714, 17.816156], [3.808549, 3.967441, 17.816156], [6.512943, 1.235319, 17.816156], [1.090145, 1.235247, 17.852716], [9.259001, 1.235174, 17.816156], [10.582597, 5.306765, 0.010557], [7.879994, -0.102212, 0.010557], [7.89195, 2.572706, 0.010557], [2.471017, 2.60039, 0.010557], [2.449311, 5.312743, 0.010557], [1.090145, 1.235247, 1.910745], [9.259001, 1.235174, 1.947305], [9.245065, 3.939714, 1.947305], [3.808549, 3.967441, 1.947305], [6.512943, 1.235319, 1.947305], [2.440014, 2.573593, 3.779735], [2.449311, 5.312743, 4.081163], [5.176938, 2.615231, 3.779735], [7.906791, -0.133215, 3.779735], [7.865153, 2.603709, 3.779735], [8.723705, 2.317525, 13.650908], [2.726198, 3.432145, 13.650908], [10.327416, 4.47501, 13.650908], [7.04824, 0.152968, 13.650908], [1.090145, 1.235247, 13.952337], [2.449311, 5.312743, 11.781919], [4.632236, 3.692879, 11.818478], [6.787506, 2.059006, 11.818478], [8.984439, 0.411487, 11.818478], [8.421378, 4.214276, 11.818478], [7.088279, 0.161693, 9.88173], [1.090145, 1.235247, 9.88173], [8.683665, 2.308801, 9.88173], [2.734922, 3.392105, 9.88173], [10.318692, 4.51505, 9.88173], [8.984439, 0.411487, 7.944983], [2.984717, 1.495946, 7.944983], [2.449311, 5.312743, 7.981542], [4.632236, 3.692879, 7.944983], [6.787506, 2.059006, 7.944983], [2.726198, 3.432145, 6.112553], [10.327416, 4.47501, 6.112553], [7.04824, 0.152968, 6.112553], [1.090145, 1.235247, 5.811124], [8.723705, 2.317525, 6.112553], [2.428492, -0.114621, 15.983726], [7.876675, 5.291924, 15.983726], [5.167641, -0.123918, 15.682297], [5.176938, 2.615231, 15.983726], [5.188461, 5.303446, 15.983726], [3.808404, 1.221383, 17.816156], [6.526879, -1.46922, 17.816156], [3.794613, 6.671981, 17.816156], [6.526807, 3.953578, 17.852716], [6.540671, 6.671836, 17.816156], [5.145935, 2.588434, 0.010557], [5.161664, 5.334449, 0.010557], [2.455289, -0.145625, 0.010557], [7.907679, 5.318721, 0.010557], [5.167641, -0.123918, 0.010557], [6.526807, 3.953578, 1.910745], [6.540671, 6.671836, 1.947305], [3.808404, 1.221383, 1.947305], [6.526879, -1.46922, 1.947305], [3.794613, 6.671981, 1.947305], [7.876675, 5.291924, 3.779735], [5.167641, -0.123918, 4.081163], [10.6136, 5.333562, 3.779735], [5.188461, 5.303446, 3.779735], [2.428492, -0.114621, 3.779735], [3.287043, -0.400805, 13.650908], [8.162859, 6.150475, 13.650908], [4.890755, 1.75668, 13.650908], [4.329909, 5.58963, 13.650908], [6.526807, 3.953578, 13.952337], [5.167641, -0.123918, 11.781919], [7.350566, -1.743783, 11.818478], [4.069175, 7.495668, 11.818478], [6.266108, 5.848149, 11.818478], [2.984717, 1.495946, 11.818478], [4.369949, 5.598354, 9.88173], [6.526807, 3.953578, 9.88173], [3.247004, -0.40953, 9.88173], [8.171584, 6.110436, 9.88173], [4.88203, 1.796719, 9.88173], [6.266108, 5.848149, 7.944983], [8.421378, 4.214276, 7.944983], [5.167641, -0.123918, 7.981542], [7.350566, -1.743783, 7.944983], [4.069175, 7.495668, 7.944983], [8.162859, 6.150475, 6.112553], [4.890755, 1.75668, 6.112553], [4.329909, 5.58963, 6.112553], [6.526807, 3.953578, 5.811124], [3.287043, -0.400805, 6.112553]]}}, {"cell": "Σ5(100) twist boundary with one Sn", "site": "in place of one Ir, 0.0 Å from site 2, 12 neighbours at 2.80–2.90 Å and the next at 3.83", "energy_from_the_grain_eV": -0.845, "k_mesh": [4, 4, 2], "energy_eV": -1188949.6816520765, "stress_GPa": [[0.0589, 0.0, -0.0], [0.0, 0.0589, -0.0], [-0.0, -0.0, -1.5147]], "total_site_moment_bohr_magnetons": 0.0, "start_made_by": "relaxation in the learned potential PET-OMat", "start_angstrom": {"symbols": ["Ir", "Ir", "Ir", "Ir", "Ir", "Ir", "Ir", "Ir", "Ir", "Ir", "Ir", "Ir", "Ir", "Ir", "Ir", "Ir", "Ir", "Ir", "Ir", "Ir", "Ir", "Ir", "Ir", "Ir", "Ir", "Ir", "Ir", "Ir", "Ir", "Ir", "Ir", "Ir", "Ir", "Ir", "Ir", "Ir", "Ir", "Ir", "Ir", "Ir", "Ir", "Ir", "Ir", "Ir", "Ir", "Ir", "Ir", "Ir", "Sn", "Ir", "Ir", "Ir", "Ir", "Ir", "Ir", "Ir", "Ir", "Ir", "Ir", "Ir", "Ir", "Ir", "Ir", "Ir", "Ir", "Ir", "Ir", "Ir", "Ir", "Ir", "Ir", "Ir", "Ir", "Ir", "Ir", "Ir", "Ir", "Ir", "Ir", "Ir", "Ir", "Ir", "Ir", "Ir", "Ir", "Ir", "Ir", "Ir", "Ir", "Ir", "Ir", "Ir", "Ir", "Ir", "Ir", "Ir", "Ir", "Ir", "Ir", "Ir"], "cell": [[8.154992, -2.718331, 0.0], [2.718331, 8.154992, 0.0], [0.0, 0.0, 19.742347]], "positions": [[7.86516, 2.606768, 15.986621], [2.44037, 2.575496, 15.986984], [2.450028, 5.316212, 15.689107], [10.614678, 5.338597, 15.986984], [7.909074, -0.130107, 15.986984], [9.246309, 3.943079, 17.814494], [3.80874, 3.971014, 17.814494], [6.513557, 1.238261, 17.814494], [1.090862, 1.238716, 17.85296], [9.259272, 1.238478, 17.815547], [10.581902, 5.311126, 0.008169], [7.881604, -0.097331, 0.008169], [7.896334, 2.582281, 0.006523], [2.473147, 2.602966, 0.008169], [2.450028, 5.316212, 0.002042], [1.090862, 1.238716, 1.908152], [9.258412, 1.246514, 1.938818], [9.232171, 3.934506, 1.928728], [3.822878, 3.979586, 1.928728], [6.504984, 1.252399, 1.928728], [2.450917, 2.602693, 3.739675], [2.450028, 5.316212, 4.091386], [5.176333, 2.617316, 3.781101], [7.881878, -0.119561, 3.739675], [7.867253, 2.605856, 3.781101], [8.72483, 2.318677, 13.660404], [2.727956, 3.436665, 13.660693], [10.327092, 4.477428, 13.660693], [7.047907, 0.157478, 13.660693], [1.090862, 1.238716, 13.956465], [2.450028, 5.316212, 11.79595], [4.631772, 3.701746, 11.831676], [6.782825, 2.061294, 11.831676], [8.985679, 0.415397, 11.831676], [8.423276, 4.212347, 11.831676], [7.092706, 0.165566, 9.898358], [1.090862, 1.238716, 9.893289], [8.683143, 2.324567, 9.905628], [2.736043, 3.391863, 9.898358], [10.319005, 4.52223, 9.898358], [8.982218, 0.437056, 7.984816], [3.007535, 1.502353, 7.984816], [2.450028, 5.316212, 7.998536], [4.634214, 3.699076, 7.965931], [6.785495, 2.063736, 7.965931], [2.758092, 3.461958, 6.113778], [10.296956, 4.452135, 6.113778], [7.022614, 0.187614, 6.113778], [1.090862, 1.238716, 5.798787], [8.714678, 2.311418, 6.125322], [2.427644, -0.110791, 15.986984], [7.877802, 5.294682, 15.986621], [5.168358, -0.12045, 15.689107], [5.177245, 2.61941, 15.986621], [5.189888, 5.307325, 15.986621], [3.808956, 1.225298, 17.815547], [6.527761, -1.466198, 17.815547], [3.795776, 6.675614, 17.815547], [6.527524, 3.957046, 17.847362], [6.541491, 6.675831, 17.814494], [5.152758, 2.588236, 0.006523], [5.158714, 5.331811, 0.006523], [2.455113, -0.143568, 0.008169], [7.90229, 5.325856, 0.006523], [5.168358, -0.12045, 0.002042], [6.527524, 3.957046, 1.910779], [6.550064, 6.661694, 1.928728], [3.816993, 1.226158, 1.938818], [6.519724, -1.467057, 1.938818], [3.796636, 6.667578, 1.938818], [7.878714, 5.296775, 3.781101], [5.168358, -0.12045, 4.091386], [10.604131, 5.3114, 3.739675], [5.187795, 5.308237, 3.781101], [2.45484, -0.121338, 3.739675], [3.288811, -0.398377, 13.660693], [8.165893, 6.154351, 13.660404], [4.889155, 1.759741, 13.660404], [4.330218, 5.595416, 13.660404], [6.527524, 3.957046, 13.960684], [5.168358, -0.12045, 11.79595], [7.350842, -1.739792, 11.831676], [4.069369, 7.498696, 11.831676], [6.272223, 5.852798, 11.831676], [2.985876, 1.498892, 11.831676], [4.371905, 5.589526, 9.905628], [6.527524, 3.957046, 9.90424], [3.244011, -0.406465, 9.898358], [8.160005, 6.112667, 9.905628], [4.895043, 1.801426, 9.905628], [6.269553, 5.850356, 7.965931], [8.420834, 4.215016, 7.965931], [5.168358, -0.12045, 7.998536], [7.329183, -1.743252, 7.984816], [4.07283, 7.477037, 7.984816], [8.173151, 6.1442, 6.125322], [4.881897, 1.769892, 6.125322], [4.34037, 5.602675, 6.125322], [6.527524, 3.957046, 5.808971], [3.314104, -0.428513, 6.113778]]}, "relaxed_by_dft_angstrom": {"symbols": ["Ir", "Ir", "Ir", "Ir", "Ir", "Ir", "Ir", "Ir", "Ir", "Ir", "Ir", "Ir", "Ir", "Ir", "Ir", "Ir", "Ir", "Ir", "Ir", "Ir", "Ir", "Ir", "Ir", "Ir", "Ir", "Ir", "Ir", "Ir", "Ir", "Ir", "Ir", "Ir", "Ir", "Ir", "Ir", "Ir", "Ir", "Ir", "Ir", "Ir", "Ir", "Ir", "Ir", "Ir", "Ir", "Ir", "Ir", "Ir", "Sn", "Ir", "Ir", "Ir", "Ir", "Ir", "Ir", "Ir", "Ir", "Ir", "Ir", "Ir", "Ir", "Ir", "Ir", "Ir", "Ir", "Ir", "Ir", "Ir", "Ir", "Ir", "Ir", "Ir", "Ir", "Ir", "Ir", "Ir", "Ir", "Ir", "Ir", "Ir", "Ir", "Ir", "Ir", "Ir", "Ir", "Ir", "Ir", "Ir", "Ir", "Ir", "Ir", "Ir", "Ir", "Ir", "Ir", "Ir", "Ir", "Ir", "Ir", "Ir"], "cell": [[8.154992, -2.718331, 0.0], [2.718331, 8.154992, 0.0], [0.0, 0.0, 19.742347]], "positions": [[7.866643, 2.606332, 15.98815], [2.441167, 2.575284, 15.986541], [2.450028, 5.316212, 15.688333], [10.613881, 5.338809, 15.986541], [7.909287, -0.12931, 15.986541], [9.247294, 3.943563, 17.814459], [3.807754, 3.97053, 17.814459], [6.51404, 1.237276, 17.814459], [1.090863, 1.238716, 17.852856], [9.259733, 1.238826, 17.816134], [10.581629, 5.311037, 0.006739], [7.881515, -0.097058, 0.006739], [7.894538, 2.582466, 0.008587], [2.473419, 2.603056, 0.006739], [2.450028, 5.316212, 0.005215], [1.090863, 1.238716, 1.908622], [9.259337, 1.24667, 1.938648], [9.23576, 3.939597, 1.932613], [3.819288, 3.974495, 1.932613], [6.510075, 1.24881, 1.932613], [2.451375, 2.600648, 3.74457], [2.450028, 5.316212, 4.095983], [5.176432, 2.61521, 3.784041], [7.883922, -0.119102, 3.74457], [7.869361, 2.605955, 3.784041], [8.724263, 2.32159, 13.659371], [2.72711, 3.436889, 13.659483], [10.327938, 4.477203, 13.659483], [7.047681, 0.156632, 13.659483], [1.090863, 1.238716, 13.956159], [2.450028, 5.316212, 11.79186], [4.632996, 3.698763, 11.831202], [6.785808, 2.062518, 11.831202], [8.985556, 0.416838, 11.830565], [8.422052, 4.21533, 11.831202], [7.092891, 0.166061, 9.897022], [1.090863, 1.238716, 9.89572], [8.68408, 2.325135, 9.901844], [2.736539, 3.39168, 9.897022], [10.31851, 4.522413, 9.897022], [8.986537, 0.430712, 7.980251], [3.00119, 1.498034, 7.980251], [2.450028, 5.316212, 7.991601], [4.629506, 3.702404, 7.965084], [6.782166, 2.059028, 7.965084], [2.765879, 3.467081, 6.107913], [10.289169, 4.447012, 6.107913], [7.01749, 0.195401, 6.107913], [1.090863, 1.238716, 5.807683], [8.707825, 2.303051, 6.127191], [2.42743, -0.111589, 15.986541], [7.878239, 5.296166, 15.98815], [5.168359, -0.12045, 15.688333], [5.176809, 2.617927, 15.98815], [5.188405, 5.307761, 15.98815], [3.809303, 1.224838, 17.816134], [6.527414, -1.465737, 17.816134], [3.795316, 6.675267, 17.816134], [6.527524, 3.957046, 17.848124], [6.541008, 6.676817, 17.814459], [5.152944, 2.590032, 0.008587], [5.16051, 5.331626, 0.008587], [2.455202, -0.143841, 0.006739], [7.902104, 5.324061, 0.008587], [5.168359, -0.12045, 0.005215], [6.527524, 3.957046, 1.913001], [6.544973, 6.665283, 1.932613], [3.817148, 1.225233, 1.938648], [6.519569, -1.466132, 1.938648], [3.795711, 6.667422, 1.938648], [7.878616, 5.298883, 3.784041], [5.168359, -0.12045, 4.095983], [10.603673, 5.313444, 3.74457], [5.185687, 5.308138, 3.784041], [2.452795, -0.121797, 3.74457], [3.289036, -0.397532, 13.659483], [8.162981, 6.153785, 13.659371], [4.892067, 1.760307, 13.659371], [4.330785, 5.592503, 13.659371], [6.527524, 3.957046, 13.965291], [5.168359, -0.12045, 11.79186], [7.349401, -1.739914, 11.830565], [4.069492, 7.497254, 11.830565], [6.26924, 5.851575, 11.831202], [2.987316, 1.499014, 11.830565], [4.370968, 5.588958, 9.901844], [6.527524, 3.957046, 9.906672], [3.243827, -0.40696, 9.897022], [8.159435, 6.113602, 9.901844], [4.895613, 1.80049, 9.901844], [6.272882, 5.855065, 7.965084], [8.425542, 4.211688, 7.965084], [5.168359, -0.12045, 7.991601], [7.335527, -1.738933, 7.980251], [4.068511, 7.483381, 7.980251], [8.181519, 6.137347, 6.127191], [4.873529, 1.776745, 6.127191], [4.347223, 5.611041, 6.127191], [6.527524, 3.957046, 5.813753], [3.319227, -0.436301, 6.107913]]}}, {"cell": "Σ5(100) twist boundary with one Sn", "site": "in place of one Ir, 0.1 Å from site 1, with like sites only 2.50 Å apart, 10 neighbours at 2.54–2.84 Å and the next at 3.40", "energy_from_the_grain_eV": -0.676, "k_mesh": [4, 4, 2], "energy_eV": -1188949.5181256447, "stress_GPa": [[-0.1013, -0.0136, 0.0905], [-0.0136, 0.1231, -0.2159], [0.0905, -0.2159, -1.2709]], "total_site_moment_bohr_magnetons": 0.0, "start_made_by": "relaxation in the learned potential PET-OMat", "start_angstrom": {"symbols": ["Ir", "Ir", "Ir", "Ir", "Ir", "Ir", "Ir", "Ir", "Ir", "Ir", "Ir", "Ir", "Ir", "Ir", "Ir", "Ir", "Ir", "Ir", "Ir", "Ir", "Ir", "Ir", "Ir", "Ir", "Ir", "Ir", "Ir", "Ir", "Ir", "Ir", "Ir", "Ir", "Ir", "Ir", "Ir", "Ir", "Ir", "Ir", "Ir", "Ir", "Ir", "Ir", "Ir", "Ir", "Ir", "Ir", "Ir", "Sn", "Ir", "Ir", "Ir", "Ir", "Ir", "Ir", "Ir", "Ir", "Ir", "Ir", "Ir", "Ir", "Ir", "Ir", "Ir", "Ir", "Ir", "Ir", "Ir", "Ir", "Ir", "Ir", "Ir", "Ir", "Ir", "Ir", "Ir", "Ir", "Ir", "Ir", "Ir", "Ir", "Ir", "Ir", "Ir", "Ir", "Ir", "Ir", "Ir", "Ir", "Ir", "Ir", "Ir", "Ir", "Ir", "Ir", "Ir", "Ir", "Ir", "Ir", "Ir", "Ir"], "cell": [[8.154992, -2.718331, 0.0], [2.718331, 8.154992, 0.0], [0.0, 0.0, 19.742347]], "positions": [[7.870428, 2.595417, 15.990021], [2.446152, 2.567442, 15.985015], [2.454057, 5.312824, 15.688396], [10.621755, 5.329723, 15.991509], [7.914449, -0.14011, 15.987725], [9.254869, 3.931293, 17.816123], [3.815139, 3.961326, 17.814435], [6.518792, 1.226773, 17.818262], [1.09874, 1.22772, 17.855168], [9.265283, 1.228035, 17.816793], [10.589874, 5.294898, 0.007653], [7.889213, -0.111177, 0.010678], [7.901494, 2.563252, 0.011321], [2.480643, 2.59434, 0.005606], [2.460585, 5.302003, 0.008681], [1.117943, 1.206718, 1.885447], [9.283729, 1.237315, 1.936603], [9.255633, 3.932114, 1.946481], [3.819404, 3.956544, 1.947463], [6.516603, 1.225596, 1.939987], [2.448201, 2.559485, 3.792264], [2.461829, 5.310584, 4.072456], [5.191407, 2.602723, 3.773651], [7.944922, -0.161962, 3.702187], [7.875989, 2.583904, 3.779128], [8.71978, 2.328846, 13.658113], [2.717938, 3.445719, 13.658701], [10.31958, 4.489695, 13.660136], [7.042376, 0.168512, 13.664674], [1.087536, 1.243289, 13.958378], [2.437553, 5.338276, 11.791154], [4.61326, 3.703963, 11.825921], [6.780989, 2.075288, 11.832793], [8.978027, 0.425731, 11.830167], [8.412118, 4.229583, 11.837176], [7.079972, 0.178427, 9.881407], [1.075204, 1.255204, 9.895868], [8.671735, 2.323646, 9.897624], [2.737096, 3.41063, 9.901131], [10.316092, 4.520599, 9.911911], [9.002332, 0.445466, 7.996237], [2.968307, 1.507617, 7.955795], [2.450231, 5.345796, 8.006762], [4.613876, 3.707722, 7.959438], [6.773806, 2.118118, 7.984392], [2.694059, 3.467496, 6.123512], [10.333978, 4.513406, 6.12581], [7.033227, 0.205361, 6.038969], [1.140114, 1.19824, 5.832118], [8.762648, 2.390967, 6.119866], [2.434538, -0.121166, 15.98904], [7.886404, 5.284217, 15.984572], [5.172889, -0.124543, 15.690542], [5.183526, 2.610143, 15.990044], [5.198382, 5.296204, 15.983676], [3.816663, 1.213548, 17.815895], [6.533929, -1.476857, 17.818532], [3.803745, 6.662143, 17.814401], [6.534073, 3.944757, 17.853265], [6.547699, 6.662419, 17.814516], [5.153885, 2.580859, 0.009561], [5.171351, 5.324093, 0.01034], [2.464386, -0.156614, 0.005315], [7.91391, 5.305886, 0.003511], [5.174381, -0.135699, 0.007499], [6.537458, 3.940431, 1.910715], [6.540721, 6.652893, 1.937938], [3.815063, 1.215269, 1.943397], [6.525457, -1.490717, 1.934806], [3.801099, 6.658358, 1.946631], [7.8813, 5.281299, 3.778052], [5.143824, -0.146138, 4.024856], [10.620125, 5.330803, 3.777093], [5.194198, 5.290531, 3.783786], [2.434215, -0.130703, 3.771832], [3.285048, -0.385956, 13.658237], [8.156867, 6.168096, 13.661771], [4.883779, 1.772147, 13.658856], [4.322984, 5.602517, 13.663794], [6.526947, 3.962531, 13.955931], [5.161744, -0.10577, 11.794508], [7.344027, -1.727596, 11.83267], [4.072108, 7.514241, 11.830451], [6.261941, 5.853197, 11.829885], [2.977094, 1.509746, 11.83324], [4.364594, 5.615423, 9.905996], [6.518133, 3.984253, 9.905852], [3.230727, -0.39223, 9.90503], [8.172478, 6.134492, 9.896528], [4.880318, 1.812932, 9.891658], [6.253398, 5.858904, 7.97039], [8.424197, 4.241352, 7.967397], [5.132943, -0.110436, 8.022267], [7.352042, -1.742832, 7.973995], [4.071278, 7.512718, 7.956955], [8.110308, 6.122952, 6.126037], [4.824762, 1.799745, 6.11553], [4.32691, 5.598178, 6.119444], [6.509311, 3.931707, 5.808859], [3.296363, -0.404702, 6.119355]]}, "relaxed_by_dft_angstrom": {"symbols": ["Ir", "Ir", "Ir", "Ir", "Ir", "Ir", "Ir", "Ir", "Ir", "Ir", "Ir", "Ir", "Ir", "Ir", "Ir", "Ir", "Ir", "Ir", "Ir", "Ir", "Ir", "Ir", "Ir", "Ir", "Ir", "Ir", "Ir", "Ir", "Ir", "Ir", "Ir", "Ir", "Ir", "Ir", "Ir", "Ir", "Ir", "Ir", "Ir", "Ir", "Ir", "Ir", "Ir", "Ir", "Ir", "Ir", "Ir", "Sn", "Ir", "Ir", "Ir", "Ir", "Ir", "Ir", "Ir", "Ir", "Ir", "Ir", "Ir", "Ir", "Ir", "Ir", "Ir", "Ir", "Ir", "Ir", "Ir", "Ir", "Ir", "Ir", "Ir", "Ir", "Ir", "Ir", "Ir", "Ir", "Ir", "Ir", "Ir", "Ir", "Ir", "Ir", "Ir", "Ir", "Ir", "Ir", "Ir", "Ir", "Ir", "Ir", "Ir", "Ir", "Ir", "Ir", "Ir", "Ir", "Ir", "Ir", "Ir", "Ir"], "cell": [[8.154992, -2.718331, 0.0], [2.718331, 8.154992, 0.0], [0.0, 0.0, 19.742347]], "positions": [[7.871359, 2.593133, 15.988892], [2.44746, 2.568205, 15.985255], [2.455477, 5.307378, 15.689406], [10.623212, 5.328275, 15.991806], [7.912925, -0.141983, 15.988281], [9.254091, 3.929445, 17.816105], [3.814389, 3.962046, 17.813864], [6.518698, 1.225911, 17.818009], [1.100594, 1.228097, 17.855278], [9.265683, 1.226859, 17.817603], [10.589165, 5.295832, 0.008454], [7.888495, -0.113837, 0.010859], [7.902563, 2.56103, 0.010626], [2.481826, 2.593563, 0.010498], [2.461293, 5.301671, 0.009333], [1.117975, 1.209464, 1.895186], [9.28467, 1.235499, 1.936297], [9.255773, 3.935033, 1.94344], [3.819427, 3.959045, 1.946287], [6.51349, 1.226745, 1.937094], [2.453034, 2.55909, 3.792682], [2.461299, 5.305584, 4.076504], [5.193135, 2.604897, 3.774663], [7.932519, -0.149652, 3.698981], [7.877216, 2.581537, 3.771412], [8.718906, 2.330595, 13.657117], [2.721343, 3.443604, 13.657015], [10.317419, 4.487746, 13.663933], [7.044473, 0.170926, 13.664132], [1.090074, 1.247019, 13.954489], [2.438938, 5.335235, 11.791732], [4.61783, 3.704917, 11.825492], [6.781154, 2.07817, 11.831998], [8.97735, 0.425249, 11.830502], [8.413265, 4.229929, 11.835614], [7.080956, 0.178463, 9.886446], [1.075499, 1.254785, 9.893888], [8.673483, 2.322141, 9.896929], [2.738709, 3.410787, 9.897039], [10.316298, 4.516435, 9.914383], [9.000316, 0.443684, 7.992291], [2.967745, 1.506347, 7.956805], [2.448564, 5.349154, 8.004633], [4.616887, 3.707985, 7.953372], [6.772336, 2.113484, 7.972321], [2.693836, 3.468504, 6.121241], [10.335917, 4.519814, 6.123074], [7.039246, 0.20036, 6.047318], [1.135858, 1.204603, 5.830896], [8.761649, 2.396131, 6.112763], [2.433523, -0.1241, 15.988329], [7.887107, 5.284224, 15.984722], [5.173412, -0.127293, 15.690111], [5.184644, 2.607977, 15.991419], [5.194281, 5.29567, 15.986159], [3.816756, 1.211803, 17.814314], [6.534131, -1.478039, 17.81916], [3.802878, 6.664177, 17.815919], [6.534733, 3.943315, 17.853656], [6.548056, 6.661797, 17.814794], [5.150986, 2.579557, 0.008357], [5.171056, 5.32501, 0.012276], [2.464955, -0.158173, 0.004931], [7.911557, 5.304529, 0.003651], [5.174063, -0.136169, 0.007567], [6.537295, 3.940142, 1.908323], [6.546264, 6.655022, 1.944055], [3.817564, 1.208224, 1.944756], [6.523357, -1.487439, 1.936471], [3.801588, 6.659394, 1.949255], [7.879931, 5.277336, 3.778296], [5.145468, -0.143904, 4.053144], [10.614813, 5.332057, 3.776462], [5.193459, 5.289533, 3.785064], [2.427974, -0.126501, 3.777585], [3.285415, -0.381978, 13.659255], [8.155777, 6.168795, 13.661685], [4.883367, 1.777298, 13.656777], [4.325788, 5.603853, 13.663391], [6.527439, 3.96788, 13.95938], [5.163827, -0.103734, 11.793783], [7.343818, -1.7284, 11.832443], [4.068226, 7.516898, 11.835957], [6.261842, 5.855812, 11.830008], [2.98028, 1.511061, 11.827941], [4.36664, 5.617386, 9.907503], [6.52008, 3.984313, 9.900822], [3.228617, -0.391232, 9.903863], [8.170547, 6.134227, 9.897504], [4.882454, 1.813402, 9.885472], [6.255236, 5.859127, 7.97003], [8.42677, 4.236901, 7.968846], [5.136164, -0.115933, 8.020883], [7.353791, -1.743739, 7.971496], [4.070006, 7.517375, 7.955128], [8.103907, 6.114055, 6.123723], [4.81407, 1.800284, 6.109566], [4.324922, 5.603878, 6.119307], [6.50624, 3.925814, 5.812978], [3.303593, -0.409026, 6.116802]]}}], "run_times": ["r²SCAN equation of state in the DFT code (1 atoms): 7 s on 16 vCPUs (AMD EPYC).", "vibrations with the learned potential PET-OMat (108 atoms): 88 s on 16 vCPUs (AMD EPYC).", "search for sites, and vibrations, with the learned potential PET-OMat, 4 runs (88 to 108 atoms): 119 to 291 s each on 16 vCPUs (AMD EPYC, Intel Xeon).", "r²SCAN relaxation, 13 runs (88 to 108 atoms): 32 to 451 s each on 16 vCPUs (AMD EPYC, Intel Xeon).", "search for the boundary's structure with the learned potential PET-OMat, 3 runs (88 to 100 atoms): 63 to 69 s each on 16 vCPUs (AMD EPYC)."]}